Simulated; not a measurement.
{"material": "Zr in Au at 450 K", "family": "solutes at the grain boundaries of liners, plugs and other chip metals", "design": {"metal": "Au", "solute": "Zr", "kelvin": 450}, "subject": "A solute's segregation to high-angle grain boundaries of a metal", "method": "The DFT code: r²SCAN with PAW at 420 eV and Gaussian smearing of 0.2 eV, extrapolated to none, with spin where the host is Co, and a starting spin on solutes that may keep one. One solute lies in a crystal of 96 to 128 atoms, or at one of three high-angle boundaries in a periodic bicrystal of 80 to 112. The learned potential PET-OMat (or PET-MAD, for Ti, and for O and F in Co, Mo and W) picks up to four sites at each, and DFT relaxes them. The boundaries' widths, the harmonic vibrations and the thermal expansion come from such a potential. White and Coghlan's isotherm combines the sites. Each energy is corrected, from DFT's stress, for the strain that the cell would release if the grain could swell or the boundary widen. The boundary's stiffness is the potential's.", "check_against_measurements": {"summary": "No usable free energy of one solute was found measured in any of these metals, so the checks are on others. On fourteen pairs in Cu, Ni, Al, Pt and Nb, the change between two solutes was 0.28 eV off, against 0.46 for predicting no change, and on ten in Fe it was 0.55 against 0.35, mostly since P and S were 1.1 and 0.7 eV too strong, with nearly every large change in the right direction. The measured values were about 0.6 of ours, so the error grows with the strength. Four pairs in hcp metals were checked, which is too few for a verdict. Ca and Y in Mg (−0.37 and −0.25 eV) were near the −0.32 and −0.27 that we derived from single boundaries' profiles (Mouhib 2024, whose own value from the peak is about −0.16, and Robson 2016). Co and Cr in Zr were too strong by 1.2 and 0.5 eV, against tracer diffusion's −0.07 and 0 (Corvalán Moya 2007), and the cause is unchecked. In an as-grown Ru film, which needn't be at equilibrium, one impurity that segregates in our calculation wasn't enriched at the boundaries (Wang and co-workers). Nothing checks the deepest site or the added volume, and the clean boundaries' energies, which the reports print, failed a check against hot metals, by threefold in W and Mo.", "properties": {"free energy of segregation to the boundaries": {"bar": "unchecked", "least_change_taken_as_resolved": "0.7 eV"}}, "failed": {"a clean boundary's energy": "an error in a change of 0.60 in the logarithm, against a bar of 0.30 and 0.50 for predicting no change"}}, "limits": "Three ordered boundaries stand for a polycrystal's. The sites fill independently, so solutes neither attract nor repel one another, beyond their own images 5 to 10 Å away. Whether the solute would dissolve or precipitate isn't tested. A site is set aside if the boundary rebuilds around it and stays so without the solute. In the small cell one grain can slide about 1 Å towards a solute. Such sites are kept, and their number is rough. A solute with no preference comes out near −0.05 eV, since the sites that are counted can make several monolayers. The boundaries in Ti, hcp Co and Au include twins or other boundaries of low energy, since some that are more general rebuild in the potential. r²SCAN in the DFT code gives hcp Co a fault of −75 mJ/m², against a measured 27 (Korner 1983), and magnetises Pd, which is held nonmagnetic here. The causes are unchecked. A solute with spin starts from one state in each cell, and no lower one is sought. In test cells of non-magnetic metals, of which only Cu's had a grain boundary, other starts lowered none by more than 0.13 eV, except Co in Au (0.7 eV). At the twist boundaries of Ti and hcp Co, the k-mesh lacks some of the cell's symmetry along its long axis, which the DFT code may warn of. The effect wasn't measured.", "values": [{"property": "volume that one dissolved atom adds", "value": 3.695, "unit": "Å³"}, {"property": "free energy of segregation to the boundaries", "value": -0.212, "unit": "eV"}, {"property": "segregation energy at the deepest site that was calculated", "value": -0.258, "unit": "eV"}], "free_energy_of_segregation_eV_by_kelvin": {"400": -0.213, "500": -0.211, "600": -0.214, "700": -0.219, "800": -0.227, "900": -0.236}, "report": "Au is fcc here, with a = 4.124 Å and a bulk modulus of 153 GPa.\nIn the grain, Zr (in place of one Au, 12 neighbours at 2.90 Å and the next at 4.15) changes the volume by +3.70 Å³, or +21% of one Au atom's. The learned potential PET-OMat relaxed that cell, and r²SCAN's forces on it were too small to ask for a further step.\nThe energy to move one Zr from the grain to each site, without vibrations, so that a negative one attracts it. The learned potential PET-OMat picked and first relaxed these sites, and r²SCAN in the DFT code relaxed them further wherever its forces asked for that. A site's number names a place in that clean boundary, and is the same for every solute in this metal. Its count can take in other sites that are nearly alike.\n  Σ9(221) tilt, clean 0.28 J/m² at 0 K:\n    -0.06 eV, counted as 3.9 sites/nm² (in place of one Au, 0.1 Å from site 10, with like sites only 2.92 Å apart, 12 neighbours at 2.84–2.95 Å and the next at 4.06)\n    +0.01 eV, counted as 7.8 sites/nm² (in place of one Au, 0.0 Å from site 8, with like sites only 2.91 Å apart, 12 neighbours at 2.89–3.01 Å and the next at 4.01)\n    +0.06 eV, counted as 3.9 sites/nm² (in place of one Au, 0.0 Å from site 9, with like sites only 2.92 Å apart, 12 neighbours at 2.85–2.93 Å and the next at 4.07)\n  Σ11(113) tilt, clean 0.12 J/m² at 0 K:\n    -0.12 eV, counted as 14.2 sites/nm² (in place of one Au, 0.0 Å from site 2, with like sites only 2.92 Å apart, 12 neighbours at 2.86–2.94 Å and the next at 4.11)\n    -0.04 eV, counted as 14.2 sites/nm² (in place of one Au, 0.0 Å from site 4, with like sites only 2.86 Å apart, 12 neighbours at 2.88–2.94 Å and the next at 4.06)\n    +0.07 eV, counted as 14.2 sites/nm² (in place of one Au, 0.0 Å from site 1, with like sites only 2.75 Å apart, 11 neighbours at 2.74–2.95 Å and the next at 3.97)\n  Σ5(100) twist, clean 0.32 J/m² at 0 K:\n    -0.26 eV, counted as 18.8 sites/nm² (in place of one Au, 0.1 Å from site 3, 12 neighbours at 2.86–3.01 Å and the next at 4.05)\n    -0.16 eV, counted as 4.7 sites/nm² (in place of one Au, 0.1 Å from site 2, 12 neighbours at 2.97–3.04 Å and the next at 4.09)\n    -0.05 eV, counted as 4.7 sites/nm² (in place of one Au, 0.1 Å from site 5, 12 neighbours at 2.88–2.95 Å and the next at 4.11)\nTo the three boundaries together, at 450 K and a quarter of a monolayer, the free energy of segregation is -0.21 eV. It would be -0.22 without the vibrations and thermal expansion, which are the learned potential's, on the structures that it relaxed.", "cells": [{"cell": "clean grain", "dft_version": "0.2.0", "k_mesh": [6, 6, 6], "energy_eV": -1421658.4147126144, "stress_GPa": [[-0.0061, 0.0, 0.0], [0.0, -0.0061, 0.0], [0.0, 0.0, -0.0061]], "total_site_moment_bohr_magnetons": 0.0, "start_made_by": "the ideal lattice", "start_angstrom": {"symbols": ["Au", "Au", "Au", "Au", "Au", "Au", "Au", "Au", "Au", "Au", "Au", "Au", "Au", "Au", "Au", "Au", "Au", "Au", "Au", "Au", "Au", "Au", "Au", "Au", "Au", "Au", "Au", "Au", "Au", "Au", "Au", "Au", "Au", "Au", "Au", "Au", "Au", "Au", "Au", "Au", "Au", "Au", "Au", "Au", "Au", "Au", "Au", "Au", "Au", "Au", "Au", "Au", "Au", "Au", "Au", "Au", "Au", "Au", "Au", "Au", "Au", "Au", "Au", "Au", "Au", "Au", "Au", "Au", "Au", "Au", "Au", "Au", "Au", "Au", "Au", "Au", "Au", "Au", "Au", "Au", "Au", "Au", "Au", "Au", "Au", "Au", "Au", "Au", "Au", "Au", "Au", "Au", "Au", "Au", "Au", "Au", "Au", "Au", "Au", "Au", "Au", "Au", "Au", "Au", "Au", "Au", "Au", "Au"], "cell": [[12.3729, 0.0, 0.0], [0.0, 12.3729, 0.0], [0.0, 0.0, 12.3729]], "positions": [[0.0, 0.0, 0.0], [0.0, 2.06215, 2.06215], [2.06215, 0.0, 2.06215], [2.06215, 2.06215, 0.0], [0.0, 0.0, 4.1243], [0.0, 2.06215, 6.18645], [2.06215, 0.0, 6.18645], [2.06215, 2.06215, 4.1243], [0.0, 0.0, 8.2486], [0.0, 2.06215, 10.31075], [2.06215, 0.0, 10.31075], [2.06215, 2.06215, 8.2486], [0.0, 4.1243, 0.0], [0.0, 6.18645, 2.06215], [2.06215, 4.1243, 2.06215], [2.06215, 6.18645, 0.0], [0.0, 4.1243, 4.1243], [0.0, 6.18645, 6.18645], [2.06215, 4.1243, 6.18645], [2.06215, 6.18645, 4.1243], [0.0, 4.1243, 8.2486], [0.0, 6.18645, 10.31075], [2.06215, 4.1243, 10.31075], [2.06215, 6.18645, 8.2486], [0.0, 8.2486, 0.0], [0.0, 10.31075, 2.06215], [2.06215, 8.2486, 2.06215], [2.06215, 10.31075, 0.0], [0.0, 8.2486, 4.1243], [0.0, 10.31075, 6.18645], [2.06215, 8.2486, 6.18645], [2.06215, 10.31075, 4.1243], [0.0, 8.2486, 8.2486], [0.0, 10.31075, 10.31075], [2.06215, 8.2486, 10.31075], [2.06215, 10.31075, 8.2486], [4.1243, 0.0, 0.0], [4.1243, 2.06215, 2.06215], [6.18645, 0.0, 2.06215], [6.18645, 2.06215, 0.0], [4.1243, 0.0, 4.1243], [4.1243, 2.06215, 6.18645], [6.18645, 0.0, 6.18645], [6.18645, 2.06215, 4.1243], [4.1243, 0.0, 8.2486], [4.1243, 2.06215, 10.31075], [6.18645, 0.0, 10.31075], [6.18645, 2.06215, 8.2486], [4.1243, 4.1243, 0.0], [4.1243, 6.18645, 2.06215], [6.18645, 4.1243, 2.06215], [6.18645, 6.18645, 0.0], [4.1243, 4.1243, 4.1243], [4.1243, 6.18645, 6.18645], [6.18645, 4.1243, 6.18645], [6.18645, 6.18645, 4.1243], [4.1243, 4.1243, 8.2486], [4.1243, 6.18645, 10.31075], [6.18645, 4.1243, 10.31075], [6.18645, 6.18645, 8.2486], [4.1243, 8.2486, 0.0], [4.1243, 10.31075, 2.06215], [6.18645, 8.2486, 2.06215], [6.18645, 10.31075, 0.0], [4.1243, 8.2486, 4.1243], [4.1243, 10.31075, 6.18645], [6.18645, 8.2486, 6.18645], [6.18645, 10.31075, 4.1243], [4.1243, 8.2486, 8.2486], [4.1243, 10.31075, 10.31075], [6.18645, 8.2486, 10.31075], [6.18645, 10.31075, 8.2486], [8.2486, 0.0, 0.0], [8.2486, 2.06215, 2.06215], [10.31075, 0.0, 2.06215], [10.31075, 2.06215, 0.0], [8.2486, 0.0, 4.1243], [8.2486, 2.06215, 6.18645], [10.31075, 0.0, 6.18645], [10.31075, 2.06215, 4.1243], [8.2486, 0.0, 8.2486], [8.2486, 2.06215, 10.31075], [10.31075, 0.0, 10.31075], [10.31075, 2.06215, 8.2486], [8.2486, 4.1243, 0.0], [8.2486, 6.18645, 2.06215], [10.31075, 4.1243, 2.06215], [10.31075, 6.18645, 0.0], [8.2486, 4.1243, 4.1243], [8.2486, 6.18645, 6.18645], [10.31075, 4.1243, 6.18645], [10.31075, 6.18645, 4.1243], [8.2486, 4.1243, 8.2486], [8.2486, 6.18645, 10.31075], [10.31075, 4.1243, 10.31075], [10.31075, 6.18645, 8.2486], [8.2486, 8.2486, 0.0], [8.2486, 10.31075, 2.06215], [10.31075, 8.2486, 2.06215], [10.31075, 10.31075, 0.0], [8.2486, 8.2486, 4.1243], [8.2486, 10.31075, 6.18645], [10.31075, 8.2486, 6.18645], [10.31075, 10.31075, 4.1243], [8.2486, 8.2486, 8.2486], [8.2486, 10.31075, 10.31075], [10.31075, 8.2486, 10.31075], [10.31075, 10.31075, 8.2486]]}, "relaxed_by_dft_angstrom": {"symbols": ["Au", "Au", "Au", "Au", "Au", "Au", "Au", "Au", "Au", "Au", "Au", "Au", "Au", "Au", "Au", "Au", "Au", "Au", "Au", "Au", "Au", "Au", "Au", "Au", "Au", "Au", "Au", "Au", "Au", "Au", "Au", "Au", "Au", "Au", "Au", "Au", "Au", "Au", "Au", "Au", "Au", "Au", "Au", "Au", "Au", "Au", "Au", "Au", "Au", "Au", "Au", "Au", "Au", "Au", "Au", "Au", "Au", "Au", "Au", "Au", "Au", "Au", "Au", "Au", "Au", "Au", "Au", "Au", "Au", "Au", "Au", "Au", "Au", "Au", "Au", "Au", "Au", "Au", "Au", "Au", "Au", "Au", "Au", "Au", "Au", "Au", "Au", "Au", "Au", "Au", "Au", "Au", "Au", "Au", "Au", "Au", "Au", "Au", "Au", "Au", "Au", "Au", "Au", "Au", "Au", "Au", "Au", "Au"], "cell": [[12.3729, 0.0, 0.0], [0.0, 12.3729, 0.0], [0.0, 0.0, 12.3729]], "positions": [[0.0, 0.0, 0.0], [0.0, 2.06215, 2.06215], [2.06215, 0.0, 2.06215], [2.06215, 2.06215, 0.0], [0.0, 0.0, 4.1243], [0.0, 2.06215, 6.18645], [2.06215, 0.0, 6.18645], [2.06215, 2.06215, 4.1243], [0.0, 0.0, 8.2486], [0.0, 2.06215, 10.31075], [2.06215, 0.0, 10.31075], [2.06215, 2.06215, 8.2486], [0.0, 4.1243, 0.0], [0.0, 6.18645, 2.06215], [2.06215, 4.1243, 2.06215], [2.06215, 6.18645, 0.0], [0.0, 4.1243, 4.1243], [0.0, 6.18645, 6.18645], [2.06215, 4.1243, 6.18645], [2.06215, 6.18645, 4.1243], [0.0, 4.1243, 8.2486], [0.0, 6.18645, 10.31075], [2.06215, 4.1243, 10.31075], [2.06215, 6.18645, 8.2486], [0.0, 8.2486, 0.0], [0.0, 10.31075, 2.06215], [2.06215, 8.2486, 2.06215], [2.06215, 10.31075, 0.0], [0.0, 8.2486, 4.1243], [0.0, 10.31075, 6.18645], [2.06215, 8.2486, 6.18645], [2.06215, 10.31075, 4.1243], [0.0, 8.2486, 8.2486], [0.0, 10.31075, 10.31075], [2.06215, 8.2486, 10.31075], [2.06215, 10.31075, 8.2486], [4.1243, 0.0, 0.0], [4.1243, 2.06215, 2.06215], [6.18645, 0.0, 2.06215], [6.18645, 2.06215, 0.0], [4.1243, 0.0, 4.1243], [4.1243, 2.06215, 6.18645], [6.18645, 0.0, 6.18645], [6.18645, 2.06215, 4.1243], [4.1243, 0.0, 8.2486], [4.1243, 2.06215, 10.31075], [6.18645, 0.0, 10.31075], [6.18645, 2.06215, 8.2486], [4.1243, 4.1243, 0.0], [4.1243, 6.18645, 2.06215], [6.18645, 4.1243, 2.06215], [6.18645, 6.18645, 0.0], [4.1243, 4.1243, 4.1243], [4.1243, 6.18645, 6.18645], [6.18645, 4.1243, 6.18645], [6.18645, 6.18645, 4.1243], [4.1243, 4.1243, 8.2486], [4.1243, 6.18645, 10.31075], [6.18645, 4.1243, 10.31075], [6.18645, 6.18645, 8.2486], [4.1243, 8.2486, 0.0], [4.1243, 10.31075, 2.06215], [6.18645, 8.2486, 2.06215], [6.18645, 10.31075, 0.0], [4.1243, 8.2486, 4.1243], [4.1243, 10.31075, 6.18645], [6.18645, 8.2486, 6.18645], [6.18645, 10.31075, 4.1243], [4.1243, 8.2486, 8.2486], [4.1243, 10.31075, 10.31075], [6.18645, 8.2486, 10.31075], [6.18645, 10.31075, 8.2486], [8.2486, 0.0, 0.0], [8.2486, 2.06215, 2.06215], [10.31075, 0.0, 2.06215], [10.31075, 2.06215, 0.0], [8.2486, 0.0, 4.1243], [8.2486, 2.06215, 6.18645], [10.31075, 0.0, 6.18645], [10.31075, 2.06215, 4.1243], [8.2486, 0.0, 8.2486], [8.2486, 2.06215, 10.31075], [10.31075, 0.0, 10.31075], [10.31075, 2.06215, 8.2486], [8.2486, 4.1243, 0.0], [8.2486, 6.18645, 2.06215], [10.31075, 4.1243, 2.06215], [10.31075, 6.18645, 0.0], [8.2486, 4.1243, 4.1243], [8.2486, 6.18645, 6.18645], [10.31075, 4.1243, 6.18645], [10.31075, 6.18645, 4.1243], [8.2486, 4.1243, 8.2486], [8.2486, 6.18645, 10.31075], [10.31075, 4.1243, 10.31075], [10.31075, 6.18645, 8.2486], [8.2486, 8.2486, 0.0], [8.2486, 10.31075, 2.06215], [10.31075, 8.2486, 2.06215], [10.31075, 10.31075, 0.0], [8.2486, 8.2486, 4.1243], [8.2486, 10.31075, 6.18645], [10.31075, 8.2486, 6.18645], [10.31075, 10.31075, 4.1243], [8.2486, 8.2486, 8.2486], [8.2486, 10.31075, 10.31075], [10.31075, 8.2486, 10.31075], [10.31075, 10.31075, 8.2486]]}}, {"cell": "grain with one Zr", "site": "in place of one Au, 12 neighbours at 2.90 Å and the next at 4.15", "energy_from_the_grain_eV": 0.0, "k_mesh": [6, 6, 6], "energy_eV": -1412691.684071383, "stress_GPa": [[-0.3042, -0.0, -0.0], [-0.0, -0.3042, -0.0], [-0.0, -0.0, -0.3042]], "total_site_moment_bohr_magnetons": 0.0, "start_made_by": "relaxation in the learned potential PET-OMat", "start_angstrom": {"symbols": ["Zr", "Au", "Au", "Au", "Au", "Au", "Au", "Au", "Au", "Au", "Au", "Au", "Au", "Au", "Au", "Au", "Au", "Au", "Au", "Au", "Au", "Au", "Au", "Au", "Au", "Au", "Au", "Au", "Au", "Au", "Au", "Au", "Au", "Au", "Au", "Au", "Au", "Au", "Au", "Au", "Au", "Au", "Au", "Au", "Au", "Au", "Au", "Au", "Au", "Au", "Au", "Au", "Au", "Au", "Au", "Au", "Au", "Au", "Au", "Au", "Au", "Au", "Au", "Au", "Au", "Au", "Au", "Au", "Au", "Au", "Au", "Au", "Au", "Au", "Au", "Au", "Au", "Au", "Au", "Au", "Au", "Au", "Au", "Au", "Au", "Au", "Au", "Au", "Au", "Au", "Au", "Au", "Au", "Au", "Au", "Au", "Au", "Au", "Au", "Au", "Au", "Au", "Au", "Au", "Au", "Au", "Au", "Au"], "cell": [[12.3729, 0.0, 0.0], [0.0, 12.3729, 0.0], [0.0, 0.0, 12.3729]], "positions": [[0.001142, 0.002503, 0.005775], [0.001142, 2.055246, 2.058518], [2.053884, 0.002503, 2.058518], [2.053884, 2.055246, 0.005775], [0.001142, 0.002503, 4.15221], [0.001142, 2.071545, 6.192225], [2.070183, 0.002503, 6.192225], [2.064593, 2.065955, 4.131425], [0.001142, 0.002503, 8.23224], [0.001142, 2.055246, 10.325932], [2.053884, 0.002503, 10.325932], [2.064593, 2.065955, 8.253025], [0.001142, 4.148939, 0.005775], [0.001142, 6.188953, 2.074817], [2.064593, 4.128153, 2.069226], [2.070183, 6.188953, 0.005775], [0.001142, 4.132617, 4.135889], [0.001142, 6.188953, 6.192225], [2.066084, 4.128589, 6.192225], [2.066084, 6.188953, 4.131861], [0.001142, 4.132617, 8.248561], [0.001142, 6.188953, 10.309634], [2.064593, 4.128153, 10.315224], [2.066084, 6.188953, 8.25259], [0.001142, 8.228968, 0.005775], [0.001142, 10.32266, 2.058518], [2.064593, 8.249753, 2.069226], [2.053884, 10.32266, 0.005775], [0.001142, 8.245289, 4.135889], [0.001142, 10.306362, 6.192225], [2.066084, 8.249318, 6.192225], [2.064593, 10.311952, 4.131425], [0.001142, 8.245289, 8.248561], [0.001142, 10.32266, 10.325932], [2.064593, 8.249753, 10.315224], [2.064593, 10.311952, 8.253025], [4.147577, 0.002503, 0.005775], [4.126792, 2.065955, 2.069226], [6.187592, 0.002503, 2.074817], [6.187592, 2.071545, 0.005775], [4.131256, 0.002503, 4.135889], [4.127227, 2.067446, 6.192225], [6.187592, 0.002503, 6.192225], [6.187592, 2.067446, 4.131861], [4.131256, 0.002503, 8.248561], [4.126792, 2.065955, 10.315224], [6.187592, 0.002503, 10.309634], [6.187592, 2.067446, 8.25259], [4.131256, 4.132617, 0.005775], [4.127227, 6.188953, 2.070718], [6.187592, 4.128589, 2.070718], [6.187592, 6.188953, 0.005775], [4.125197, 4.126558, 4.12983], [4.126794, 6.188953, 6.192225], [6.187592, 4.128156, 6.192225], [6.187592, 6.188953, 4.131428], [4.125197, 4.126558, 8.25462], [4.127227, 6.188953, 10.313732], [6.187592, 4.128589, 10.313732], [6.187592, 6.188953, 8.253022], [4.131256, 8.245289, 0.005775], [4.126792, 10.311952, 2.069226], [6.187592, 8.249318, 2.070718], [6.187592, 10.306362, 0.005775], [4.125197, 8.251348, 4.12983], [4.127227, 10.31046, 6.192225], [6.187592, 8.24975, 6.192225], [6.187592, 10.31046, 4.131861], [4.125197, 8.251348, 8.25462], [4.126792, 10.311952, 10.315224], [6.187592, 8.249318, 10.313732], [6.187592, 10.31046, 8.25259], [8.227606, 0.002503, 0.005775], [8.248392, 2.065955, 2.069226], [10.321299, 0.002503, 2.058518], [10.321299, 2.055246, 0.005775], [8.243928, 0.002503, 4.135889], [8.247956, 2.067446, 6.192225], [10.305, 0.002503, 6.192225], [10.31059, 2.065955, 4.131425], [8.243928, 0.002503, 8.248561], [8.248392, 2.065955, 10.315224], [10.321299, 0.002503, 10.325932], [10.31059, 2.065955, 8.253025], [8.243928, 4.132617, 0.005775], [8.247956, 6.188953, 2.070718], [10.31059, 4.128153, 2.069226], [10.305, 6.188953, 0.005775], [8.249986, 4.126558, 4.12983], [8.248389, 6.188953, 6.192225], [10.309099, 4.128589, 6.192225], [10.309099, 6.188953, 4.131861], [8.249986, 4.126558, 8.25462], [8.247956, 6.188953, 10.313732], [10.31059, 4.128153, 10.315224], [10.309099, 6.188953, 8.25259], [8.243928, 8.245289, 0.005775], [8.248392, 10.311952, 2.069226], [10.31059, 8.249753, 2.069226], [10.321299, 10.32266, 0.005775], [8.249986, 8.251348, 4.12983], [8.247956, 10.31046, 6.192225], [10.309099, 8.249318, 6.192225], [10.31059, 10.311952, 4.131425], [8.249986, 8.251348, 8.25462], [8.248392, 10.311952, 10.315224], [10.31059, 8.249753, 10.315224], [10.31059, 10.311952, 8.253025]]}, "relaxed_by_dft_angstrom": {"symbols": ["Zr", "Au", "Au", "Au", "Au", "Au", "Au", "Au", "Au", "Au", "Au", "Au", "Au", "Au", "Au", "Au", "Au", "Au", "Au", "Au", "Au", "Au", "Au", "Au", "Au", "Au", "Au", "Au", "Au", "Au", "Au", "Au", "Au", "Au", "Au", "Au", "Au", "Au", "Au", "Au", "Au", "Au", "Au", "Au", "Au", "Au", "Au", "Au", "Au", "Au", "Au", "Au", "Au", "Au", "Au", "Au", "Au", "Au", "Au", "Au", "Au", "Au", "Au", "Au", "Au", "Au", "Au", "Au", "Au", "Au", "Au", "Au", "Au", "Au", "Au", "Au", "Au", "Au", "Au", "Au", "Au", "Au", "Au", "Au", "Au", "Au", "Au", "Au", "Au", "Au", "Au", "Au", "Au", "Au", "Au", "Au", "Au", "Au", "Au", "Au", "Au", "Au", "Au", "Au", "Au", "Au", "Au", "Au"], "cell": [[12.3729, 0.0, 0.0], [0.0, 12.3729, 0.0], [0.0, 0.0, 12.3729]], "positions": [[0.001142, 0.002503, 0.005775], [0.001142, 2.055246, 2.058518], [2.053885, 0.002503, 2.058518], [2.053885, 2.055246, 0.005775], [0.001142, 0.002503, 4.15221], [0.001142, 2.071545, 6.192225], [2.070183, 0.002503, 6.192225], [2.064593, 2.065954, 4.131425], [0.001142, 0.002503, 8.23224], [0.001142, 2.055246, 10.325932], [2.053885, 0.002503, 10.325932], [2.064593, 2.065954, 8.253025], [0.001142, 4.148938, 0.005775], [0.001142, 6.188953, 2.074817], [2.064593, 4.128153, 2.069226], [2.070183, 6.188953, 0.005775], [0.001142, 4.132617, 4.135889], [0.001142, 6.188953, 6.192225], [2.066085, 4.128589, 6.192225], [2.066085, 6.188953, 4.131861], [0.001142, 4.132617, 8.248561], [0.001142, 6.188953, 10.309634], [2.064593, 4.128153, 10.315224], [2.066085, 6.188953, 8.25259], [0.001142, 8.228968, 0.005775], [0.001142, 10.32266, 2.058518], [2.064593, 8.249753, 2.069226], [2.053885, 10.32266, 0.005775], [0.001142, 8.245289, 4.135889], [0.001142, 10.306362, 6.192225], [2.066085, 8.249318, 6.192225], [2.064593, 10.311952, 4.131425], [0.001142, 8.245289, 8.248561], [0.001142, 10.32266, 10.325932], [2.064593, 8.249753, 10.315224], [2.064593, 10.311952, 8.253025], [4.147577, 0.002503, 0.005775], [4.126792, 2.065954, 2.069226], [6.187592, 0.002503, 2.074817], [6.187592, 2.071545, 0.005775], [4.131256, 0.002503, 4.135889], [4.127227, 2.067446, 6.192225], [6.187592, 0.002503, 6.192225], [6.187592, 2.067446, 4.131861], [4.131256, 0.002503, 8.248561], [4.126792, 2.065954, 10.315224], [6.187592, 0.002503, 10.309634], [6.187592, 2.067446, 8.25259], [4.131256, 4.132617, 0.005775], [4.127227, 6.188953, 2.070718], [6.187592, 4.128589, 2.070718], [6.187592, 6.188953, 0.005775], [4.125197, 4.126558, 4.12983], [4.126795, 6.188953, 6.192225], [6.187592, 4.128156, 6.192225], [6.187592, 6.188953, 4.131428], [4.125197, 4.126558, 8.25462], [4.127227, 6.188953, 10.313732], [6.187592, 4.128589, 10.313732], [6.187592, 6.188953, 8.253022], [4.131256, 8.245289, 0.005775], [4.126792, 10.311952, 2.069226], [6.187592, 8.249318, 2.070718], [6.187592, 10.306362, 0.005775], [4.125197, 8.251348, 4.12983], [4.127227, 10.31046, 6.192225], [6.187592, 8.24975, 6.192225], [6.187592, 10.31046, 4.131861], [4.125197, 8.251348, 8.25462], [4.126792, 10.311952, 10.315224], [6.187592, 8.249318, 10.313732], [6.187592, 10.31046, 8.25259], [8.227606, 0.002503, 0.005775], [8.248392, 2.065954, 2.069226], [10.321299, 0.002503, 2.058518], [10.321299, 2.055246, 0.005775], [8.243928, 0.002503, 4.135889], [8.247956, 2.067446, 6.192225], [10.305, 0.002503, 6.192225], [10.31059, 2.065954, 4.131425], [8.243928, 0.002503, 8.248561], [8.248392, 2.065954, 10.315224], [10.321299, 0.002503, 10.325932], [10.31059, 2.065954, 8.253025], [8.243928, 4.132617, 0.005775], [8.247956, 6.188953, 2.070718], [10.31059, 4.128153, 2.069226], [10.305, 6.188953, 0.005775], [8.249987, 4.126558, 4.12983], [8.248389, 6.188953, 6.192225], [10.309099, 4.128589, 6.192225], [10.309099, 6.188953, 4.131861], [8.249987, 4.126558, 8.25462], [8.247956, 6.188953, 10.313732], [10.31059, 4.128153, 10.315224], [10.309099, 6.188953, 8.25259], [8.243928, 8.245289, 0.005775], [8.248392, 10.311952, 2.069226], [10.31059, 8.249753, 2.069226], [10.321299, 10.32266, 0.005775], [8.249987, 8.251348, 4.12983], [8.247956, 10.31046, 6.192225], [10.309099, 8.249318, 6.192225], [10.31059, 10.311952, 4.131425], [8.249987, 8.251348, 8.25462], [8.248392, 10.311952, 10.315224], [10.31059, 8.249753, 10.315224], [10.31059, 10.311952, 8.253025]]}}, {"cell": "clean Σ9(221) tilt boundary", "k_mesh": [4, 4, 2], "energy_eV": -1263693.6479817806, "stress_GPa": [[1.8215, -0.0, -0.0], [-0.0, 0.8446, -0.0224], [-0.0, -0.0224, 0.1522]], "total_site_moment_bohr_magnetons": 0.0, "start_made_by": "relaxation in the learned potential PET-OMat", "start_angstrom": {"symbols": ["Au", "Au", "Au", "Au", "Au", "Au", "Au", "Au", "Au", "Au", "Au", "Au", "Au", "Au", "Au", "Au", "Au", "Au", "Au", "Au", "Au", "Au", "Au", "Au", "Au", "Au", "Au", "Au", "Au", "Au", "Au", "Au", "Au", "Au", "Au", "Au", "Au", "Au", "Au", "Au", "Au", "Au", "Au", "Au", "Au", "Au", "Au", "Au", "Au", "Au", "Au", "Au", "Au", "Au", "Au", "Au", "Au", "Au", "Au", "Au", "Au", "Au", "Au", "Au", "Au", "Au", "Au", "Au", "Au", "Au", "Au", "Au", "Au", "Au", "Au", "Au", "Au", "Au", "Au", "Au", "Au", "Au", "Au", "Au", "Au", "Au", "Au", "Au", "Au", "Au", "Au", "Au", "Au", "Au", "Au", "Au"], "cell": [[8.748961, -0.0, -0.0], [-0.0, 8.748961, -0.0], [-0.0, 0.874896, 22.723757]], "positions": [[0.733412, 8.960013, 17.651786], [2.191572, 2.654693, 18.190773], [0.733412, 5.008933, 18.8799], [2.191572, 7.443583, 19.701152], [0.733412, 1.157521, 20.371398], [2.191572, 3.588873, 20.951993], [0.733412, 5.997183, 21.730097], [2.191572, 8.419217, 22.417087], [0.733412, 1.274692, 0.333305], [2.191572, 3.696726, 1.020296], [0.733412, 6.105035, 1.798399], [2.191572, 8.536388, 2.378995], [0.733412, 2.250326, 3.049241], [2.191572, 4.684976, 3.870492], [0.733412, 7.039216, 4.559619], [2.191572, 0.733896, 5.098607], [2.191572, 6.579051, 16.989356], [0.733412, 2.227644, 15.759791], [2.191572, 4.598527, 15.063931], [0.733412, 7.06246, 14.569688], [2.191572, 0.665099, 13.858661], [0.733412, 3.07793, 13.030464], [2.191572, 5.591557, 12.386317], [0.733412, 8.031318, 11.790418], [2.191572, 1.662591, 10.959975], [0.733412, 4.102352, 10.364076], [2.191572, 6.615979, 9.719929], [0.733412, 9.02881, 8.891731], [2.191572, 2.631449, 8.180705], [0.733412, 5.095382, 7.686462], [2.191572, 7.466265, 6.990602], [0.733412, 3.114858, 5.761037], [3.649732, 8.960013, 17.651786], [5.107893, 2.654693, 18.190773], [3.649732, 5.008933, 18.8799], [5.107893, 7.443583, 19.701152], [3.649732, 1.157521, 20.371398], [5.107893, 3.588873, 20.951993], [3.649732, 5.997183, 21.730097], [5.107893, 8.419217, 22.417087], [3.649732, 1.274692, 0.333305], [5.107893, 3.696726, 1.020296], [3.649732, 6.105035, 1.798399], [5.107893, 8.536388, 2.378995], [3.649732, 2.250326, 3.049241], [5.107893, 4.684976, 3.870492], [3.649732, 7.039216, 4.559619], [5.107893, 0.733896, 5.098607], [5.107893, 6.579051, 16.989356], [3.649732, 2.227644, 15.759791], [5.107893, 4.598527, 15.063931], [3.649732, 7.06246, 14.569688], [5.107893, 0.665099, 13.858661], [3.649732, 3.07793, 13.030464], [5.107893, 5.591557, 12.386317], [3.649732, 8.031318, 11.790418], [5.107893, 1.662591, 10.959975], [3.649732, 4.102352, 10.364076], [5.107893, 6.615979, 9.719929], [3.649732, 9.02881, 8.891731], [5.107893, 2.631449, 8.180705], [3.649732, 5.095382, 7.686462], [5.107893, 7.466265, 6.990602], [3.649732, 3.114858, 5.761037], [6.566053, 8.960013, 17.651786], [8.024213, 2.654693, 18.190773], [6.566053, 5.008933, 18.8799], [8.024213, 7.443583, 19.701152], [6.566053, 1.157521, 20.371398], [8.024213, 3.588873, 20.951993], [6.566053, 5.997183, 21.730097], [8.024213, 8.419217, 22.417087], [6.566053, 1.274692, 0.333305], [8.024213, 3.696726, 1.020296], [6.566053, 6.105035, 1.798399], [8.024213, 8.536388, 2.378995], [6.566053, 2.250326, 3.049241], [8.024213, 4.684976, 3.870492], [6.566053, 7.039216, 4.559619], [8.024213, 0.733896, 5.098607], [8.024213, 6.579051, 16.989356], [6.566053, 2.227644, 15.759791], [8.024213, 4.598527, 15.063931], [6.566053, 7.06246, 14.569688], [8.024213, 0.665099, 13.858661], [6.566053, 3.07793, 13.030464], [8.024213, 5.591557, 12.386317], [6.566053, 8.031318, 11.790418], [8.024213, 1.662591, 10.959975], [6.566053, 4.102352, 10.364076], [8.024213, 6.615979, 9.719929], [6.566053, 9.02881, 8.891731], [8.024213, 2.631449, 8.180705], [6.566053, 5.095382, 7.686462], [8.024213, 7.466265, 6.990602], [6.566053, 3.114858, 5.761037]]}, "relaxed_by_dft_angstrom": {"symbols": ["Au", "Au", "Au", "Au", "Au", "Au", "Au", "Au", "Au", "Au", "Au", "Au", "Au", "Au", "Au", "Au", "Au", "Au", "Au", "Au", "Au", "Au", "Au", "Au", "Au", "Au", "Au", "Au", "Au", "Au", "Au", "Au", "Au", "Au", "Au", "Au", "Au", "Au", "Au", "Au", "Au", "Au", "Au", "Au", "Au", "Au", "Au", "Au", "Au", "Au", "Au", "Au", "Au", "Au", "Au", "Au", "Au", "Au", "Au", "Au", "Au", "Au", "Au", "Au", "Au", "Au", "Au", "Au", "Au", "Au", "Au", "Au", "Au", "Au", "Au", "Au", "Au", "Au", "Au", "Au", "Au", "Au", "Au", "Au", "Au", "Au", "Au", "Au", "Au", "Au", "Au", "Au", "Au", "Au", "Au", "Au"], "cell": [[8.748961, 0.0, 0.0], [0.0, 8.748961, 0.0], [0.0, 0.874896, 22.723757]], "positions": [[0.733412, 8.955521, 17.629233], [2.191572, 2.656861, 18.177018], [0.733412, 5.007063, 18.882518], [2.191572, 7.455437, 19.694462], [0.733412, 1.166417, 20.348328], [2.191572, 3.591299, 20.96301], [0.733412, 6.002419, 21.722182], [2.191572, 8.431066, 22.413244], [0.733412, 1.262843, 0.337149], [2.191572, 3.69149, 1.02821], [0.733412, 6.10261, 1.787383], [2.191572, 8.527492, 2.402065], [0.733412, 2.238472, 3.055931], [2.191572, 4.686846, 3.867875], [0.733412, 7.037048, 4.573375], [2.191572, 0.738388, 5.12116], [2.191572, 6.568374, 16.993431], [0.733412, 2.22723, 15.748321], [2.191572, 4.59751, 15.075037], [0.733412, 7.068918, 14.577137], [2.191572, 0.666951, 13.856788], [0.733412, 3.088457, 13.025806], [2.191572, 5.590352, 12.39871], [0.733412, 8.030089, 11.785881], [2.191572, 1.66382, 10.964511], [0.733412, 4.103557, 10.351683], [2.191572, 6.605452, 9.724587], [0.733412, 9.026958, 8.893605], [2.191572, 2.624991, 8.173255], [0.733412, 5.096399, 7.675355], [2.191572, 7.466679, 7.002071], [0.733412, 3.125535, 5.756962], [3.649732, 8.955521, 17.629233], [5.107893, 2.656861, 18.177018], [3.649732, 5.007063, 18.882518], [5.107893, 7.455437, 19.694462], [3.649732, 1.166417, 20.348328], [5.107893, 3.591299, 20.96301], [3.649732, 6.002419, 21.722182], [5.107893, 8.431066, 22.413244], [3.649732, 1.262843, 0.337149], [5.107893, 3.69149, 1.02821], [3.649732, 6.10261, 1.787383], [5.107893, 8.527492, 2.402065], [3.649732, 2.238472, 3.055931], [5.107893, 4.686846, 3.867875], [3.649732, 7.037048, 4.573375], [5.107893, 0.738388, 5.12116], [5.107893, 6.568374, 16.993431], [3.649732, 2.22723, 15.748321], [5.107893, 4.59751, 15.075037], [3.649732, 7.068918, 14.577137], [5.107893, 0.666951, 13.856788], [3.649732, 3.088457, 13.025806], [5.107893, 5.590352, 12.39871], [3.649732, 8.030089, 11.785881], [5.107893, 1.66382, 10.964511], [3.649732, 4.103557, 10.351683], [5.107893, 6.605452, 9.724587], [3.649732, 9.026958, 8.893605], [5.107893, 2.624991, 8.173255], [3.649732, 5.096399, 7.675355], [5.107893, 7.466679, 7.002071], [3.649732, 3.125535, 5.756962], [6.566053, 8.955521, 17.629233], [8.024213, 2.656861, 18.177018], [6.566053, 5.007063, 18.882518], [8.024213, 7.455437, 19.694462], [6.566053, 1.166417, 20.348328], [8.024213, 3.591299, 20.96301], [6.566053, 6.002419, 21.722182], [8.024213, 8.431066, 22.413244], [6.566053, 1.262843, 0.337149], [8.024213, 3.69149, 1.02821], [6.566053, 6.10261, 1.787383], [8.024213, 8.527492, 2.402065], [6.566053, 2.238472, 3.055931], [8.024213, 4.686846, 3.867875], [6.566053, 7.037048, 4.573375], [8.024213, 0.738388, 5.12116], [8.024213, 6.568374, 16.993431], [6.566053, 2.22723, 15.748321], [8.024213, 4.59751, 15.075037], [6.566053, 7.068918, 14.577137], [8.024213, 0.666951, 13.856788], [6.566053, 3.088457, 13.025806], [8.024213, 5.590352, 12.39871], [6.566053, 8.030089, 11.785881], [8.024213, 1.66382, 10.964511], [6.566053, 4.103557, 10.351683], [8.024213, 6.605452, 9.724587], [6.566053, 9.026958, 8.893605], [8.024213, 2.624991, 8.173255], [6.566053, 5.096399, 7.675355], [8.024213, 7.466679, 7.002071], [6.566053, 3.125535, 5.756962]]}}, {"cell": "Σ9(221) tilt boundary with one Zr", "site": "in place of one Au, 0.1 Å from site 10, with like sites only 2.92 Å apart, 12 neighbours at 2.84–2.95 Å and the next at 4.06", "energy_from_the_grain_eV": -0.055, "k_mesh": [4, 4, 2], "energy_eV": -1254726.9707925029, "stress_GPa": [[1.534, -0.0, -0.0], [-0.0, 0.5785, 0.056], [-0.0, 0.056, -0.2089]], "total_site_moment_bohr_magnetons": 0.0, "start_made_by": "relaxation in the learned potential PET-OMat", "start_angstrom": {"symbols": ["Au", "Au", "Au", "Au", "Au", "Au", "Au", "Au", "Au", "Au", "Au", "Au", "Au", "Au", "Au", "Au", "Au", "Au", "Au", "Au", "Au", "Au", "Au", "Au", "Au", "Au", "Au", "Au", "Au", "Au", "Au", "Au", "Au", "Au", "Au", "Au", "Au", "Au", "Au", "Au", "Au", "Au", "Au", "Au", "Au", "Au", "Au", "Au", "Au", "Au", "Au", "Au", "Au", "Au", "Au", "Au", "Au", "Au", "Au", "Au", "Au", "Au", "Au", "Au", "Au", "Au", "Au", "Au", "Au", "Au", "Au", "Au", "Au", "Au", "Au", "Au", "Au", "Au", "Au", "Au", "Au", "Au", "Au", "Au", "Au", "Au", "Zr", "Au", "Au", "Au", "Au", "Au", "Au", "Au", "Au", "Au"], "cell": [[8.748961, 0.0, 0.0], [0.0, 8.748961, 0.0], [0.0, 0.874896, 22.723757]], "positions": [[0.740332, 8.944507, 17.647477], [2.193306, 2.652288, 18.171987], [0.735096, 4.999338, 18.886794], [2.190935, 7.453079, 19.708122], [0.732339, 1.172278, 20.353657], [2.189165, 3.586944, 20.968764], [0.73389, 6.002685, 21.726225], [2.19241, 8.439607, 22.417385], [0.73297, 1.271414, 0.34457], [2.193617, 3.70166, 1.029396], [0.735259, 6.11633, 1.783209], [2.193779, 8.545338, 2.404598], [0.736444, 2.260907, 3.058975], [2.192459, 4.71211, 3.866032], [0.735898, 7.066282, 4.564092], [2.192954, 0.764397, 5.125048], [2.200759, 6.556154, 17.012951], [0.743009, 2.177319, 15.74672], [2.201704, 4.569711, 15.110945], [0.725962, 7.053243, 14.585874], [2.197909, 0.647313, 13.840575], [0.725923, 3.099701, 13.038296], [2.170514, 5.587737, 12.416841], [0.724591, 8.006015, 11.78755], [2.194282, 1.683844, 10.962179], [0.712915, 4.129051, 10.377283], [2.200494, 6.622494, 9.715543], [0.732431, 9.034385, 8.886268], [2.19104, 2.631677, 8.168427], [0.73356, 5.111657, 7.676002], [2.192219, 7.481631, 6.995645], [0.734719, 3.155483, 5.755181], [3.650676, 8.943229, 17.637261], [5.108047, 2.652288, 18.171987], [3.650676, 4.992851, 18.905511], [5.110418, 7.453079, 19.708122], [3.650676, 1.166074, 20.34661], [5.112188, 3.586944, 20.968764], [3.650676, 6.00442, 21.72517], [5.108943, 8.439607, 22.417385], [3.650676, 1.269984, 0.336224], [5.107736, 3.70166, 1.029396], [3.650676, 6.116351, 1.784892], [5.107573, 8.545338, 2.404598], [3.650676, 2.256881, 3.055331], [5.108894, 4.71211, 3.866032], [3.650676, 7.062861, 4.568832], [5.108399, 0.764397, 5.125048], [5.100594, 6.556154, 17.012951], [3.650676, 2.190968, 15.742173], [5.099649, 4.569711, 15.110945], [3.650676, 7.039325, 14.59302], [5.103444, 0.647313, 13.840575], [3.650676, 3.085059, 13.028025], [5.130839, 5.587737, 12.416841], [3.650676, 8.030703, 11.783064], [5.107071, 1.683844, 10.962179], [3.650676, 4.129454, 10.354232], [5.100859, 6.622494, 9.715543], [3.650676, 9.04267, 8.898474], [5.110313, 2.631677, 8.168427], [3.650676, 5.106061, 7.679283], [5.109134, 7.481631, 6.995645], [3.650676, 3.152063, 5.750423], [6.561021, 8.944507, 17.647477], [8.025157, 2.658295, 18.161561], [6.566257, 4.999338, 18.886794], [8.025157, 7.456387, 19.708062], [6.569014, 1.172278, 20.353657], [8.025157, 3.592544, 20.963681], [6.567463, 6.002685, 21.726225], [8.025157, 8.437427, 22.416411], [6.568383, 1.271414, 0.34457], [8.025157, 3.701122, 1.032555], [6.566094, 6.11633, 1.783209], [8.025157, 8.542801, 2.404488], [6.564909, 2.260907, 3.058975], [8.025157, 4.714127, 3.866039], [6.565455, 7.066282, 4.564092], [8.025157, 0.769852, 5.116156], [8.025157, 6.577366, 17.017134], [6.558344, 2.177319, 15.74672], [8.025157, 4.568241, 15.142837], [6.575391, 7.053243, 14.585874], [8.025157, 0.664015, 13.849879], [6.57543, 3.099701, 13.038296], [8.025157, 5.579908, 12.491985], [6.576762, 8.006015, 11.78755], [8.025157, 1.649981, 10.956602], [6.588438, 4.129051, 10.377283], [8.025157, 6.590454, 9.752056], [6.568921, 9.034385, 8.886268], [8.025157, 2.633544, 8.165322], [6.567793, 5.111657, 7.676002], [8.025157, 7.483518, 6.989106], [6.566634, 3.155483, 5.755181]]}, "relaxed_by_dft_angstrom": {"symbols": ["Au", "Au", "Au", "Au", "Au", "Au", "Au", "Au", "Au", "Au", "Au", "Au", "Au", "Au", "Au", "Au", "Au", "Au", "Au", "Au", "Au", "Au", "Au", "Au", "Au", "Au", "Au", "Au", "Au", "Au", "Au", "Au", "Au", "Au", "Au", "Au", "Au", "Au", "Au", "Au", "Au", "Au", "Au", "Au", "Au", "Au", "Au", "Au", "Au", "Au", "Au", "Au", "Au", "Au", "Au", "Au", "Au", "Au", "Au", "Au", "Au", "Au", "Au", "Au", "Au", "Au", "Au", "Au", "Au", "Au", "Au", "Au", "Au", "Au", "Au", "Au", "Au", "Au", "Au", "Au", "Au", "Au", "Au", "Au", "Au", "Au", "Zr", "Au", "Au", "Au", "Au", "Au", "Au", "Au", "Au", "Au"], "cell": [[8.748961, 0.0, 0.0], [0.0, 8.748961, 0.0], [0.0, 0.874896, 22.723757]], "positions": [[0.738711, 8.949036, 17.65276], [2.195691, 2.656392, 18.176581], [0.735611, 5.000467, 18.889391], [2.188583, 7.455074, 19.708997], [0.732144, 1.170644, 20.364394], [2.187406, 3.589123, 20.971759], [0.732485, 6.000954, 21.730601], [2.192821, 8.438216, 22.415695], [0.732275, 1.276165, 0.34871], [2.193891, 3.704979, 1.028972], [0.737152, 6.117686, 1.785843], [2.194861, 8.545652, 2.397716], [0.739298, 2.261273, 3.063186], [2.192602, 4.708427, 3.864423], [0.734661, 7.065345, 4.557971], [2.192751, 0.760005, 5.12506], [2.202422, 6.556579, 17.014504], [0.742798, 2.183503, 15.752921], [2.210412, 4.567748, 15.107288], [0.722785, 7.05172, 14.592416], [2.197387, 0.641999, 13.848294], [0.73057, 3.097819, 13.042515], [2.171492, 5.592721, 12.413442], [0.729294, 8.011582, 11.793263], [2.193089, 1.683917, 10.943844], [0.713269, 4.127234, 10.385105], [2.201757, 6.630006, 9.712178], [0.728008, 9.03487, 8.870212], [2.193206, 2.627132, 8.16], [0.734409, 5.106883, 7.692592], [2.19483, 7.470683, 6.985581], [0.733645, 3.157773, 5.755101], [3.650676, 8.944455, 17.642821], [5.105661, 2.656392, 18.176581], [3.650676, 4.996732, 18.909863], [5.11277, 7.455074, 19.708997], [3.650676, 1.169118, 20.348512], [5.113947, 3.589123, 20.971759], [3.650676, 6.005095, 21.722365], [5.108531, 8.438216, 22.415695], [3.650676, 1.273697, 0.33294], [5.107462, 3.704979, 1.028972], [3.650676, 6.11481, 1.781701], [5.106491, 8.545652, 2.397716], [3.650676, 2.25198, 3.049531], [5.108751, 4.708427, 3.864423], [3.650676, 7.059663, 4.559697], [5.108602, 0.760005, 5.12506], [5.098931, 6.556579, 17.014504], [3.650676, 2.187595, 15.747121], [5.090941, 4.567748, 15.107288], [3.650676, 7.039121, 14.598095], [5.103966, 0.641999, 13.848294], [3.650676, 3.069632, 13.020026], [5.129861, 5.592721, 12.413442], [3.650676, 8.038981, 11.781781], [5.108264, 1.683917, 10.943844], [3.650676, 4.134393, 10.352858], [5.099595, 6.630006, 9.712178], [3.650676, 9.041105, 8.881564], [5.108147, 2.627132, 8.16], [3.650676, 5.098733, 7.676072], [5.106523, 7.470683, 6.985581], [3.650676, 3.144269, 5.74381], [6.562642, 8.949036, 17.65276], [8.025157, 2.657877, 18.170324], [6.565742, 5.000467, 18.889391], [8.025157, 7.454582, 19.710449], [6.569209, 1.170644, 20.364394], [8.025157, 3.591874, 20.966677], [6.568868, 6.000954, 21.730601], [8.025157, 8.431394, 22.41937], [6.569078, 1.276165, 0.34871], [8.025157, 3.702596, 1.03896], [6.564201, 6.117686, 1.785843], [8.025157, 8.546113, 2.396972], [6.562054, 2.261273, 3.063186], [8.025157, 4.713444, 3.86426], [6.566691, 7.065345, 4.557971], [8.025157, 0.767182, 5.111298], [8.025157, 6.576902, 17.021766], [6.558555, 2.183503, 15.752921], [8.025157, 4.571172, 15.143532], [6.578568, 7.05172, 14.592416], [8.025157, 0.671537, 13.854926], [6.570782, 3.097819, 13.042515], [8.025157, 5.585831, 12.486694], [6.572059, 8.011582, 11.793263], [8.025157, 1.642812, 10.953598], [6.588084, 4.127234, 10.385105], [8.025157, 6.599632, 9.752002], [6.573345, 9.03487, 8.870212], [8.025157, 2.642557, 8.166546], [6.566944, 5.106883, 7.692592], [8.025157, 7.473596, 6.978863], [6.567708, 3.157773, 5.755101]]}}, {"cell": "Σ9(221) tilt boundary with one Zr", "site": "in place of one Au, 0.0 Å from site 8, with like sites only 2.91 Å apart, 12 neighbours at 2.89–3.01 Å and the next at 4.01", "energy_from_the_grain_eV": 0.015, "k_mesh": [4, 4, 2], "energy_eV": -1254726.9022833628, "stress_GPa": [[1.5055, -0.0, -0.0], [-0.0, 0.4692, -0.0151], [-0.0, -0.0151, -0.1495]], "total_site_moment_bohr_magnetons": 0.0, "start_made_by": "relaxation in the learned potential PET-OMat", "start_angstrom": {"symbols": ["Au", "Au", "Au", "Au", "Au", "Au", "Au", "Au", "Au", "Au", "Au", "Au", "Au", "Au", "Au", "Au", "Au", "Au", "Au", "Au", "Au", "Au", "Au", "Au", "Au", "Au", "Au", "Au", "Au", "Au", "Au", "Au", "Au", "Au", "Au", "Au", "Au", "Au", "Au", "Au", "Au", "Au", "Au", "Au", "Au", "Au", "Au", "Au", "Au", "Au", "Au", "Au", "Au", "Au", "Au", "Au", "Au", "Au", "Au", "Au", "Au", "Au", "Au", "Au", "Au", "Au", "Au", "Au", "Au", "Au", "Au", "Au", "Au", "Au", "Au", "Au", "Au", "Au", "Au", "Au", "Au", "Au", "Au", "Au", "Au", "Au", "Au", "Zr", "Au", "Au", "Au", "Au", "Au", "Au", "Au", "Au"], "cell": [[8.748961, 0.0, 0.0], [0.0, 8.748961, 0.0], [0.0, 0.874896, 22.723757]], "positions": [[0.73506, 8.968938, 17.629128], [2.192516, 2.654757, 18.226931], [0.738115, 5.012864, 18.892663], [2.192516, 7.459059, 19.697838], [0.732665, 1.162191, 20.359623], [2.192516, 3.591483, 20.989971], [0.734261, 6.002011, 21.729565], [2.192516, 8.422448, 22.421439], [0.731877, 1.251204, 0.343873], [2.192516, 3.682973, 1.035862], [0.733824, 6.086852, 1.796191], [2.192516, 8.510211, 2.405525], [0.733143, 2.222353, 3.053633], [2.192516, 4.669015, 3.878045], [0.732002, 7.014865, 4.579379], [2.192516, 0.718165, 5.109689], [2.192516, 6.575908, 17.000502], [0.74083, 2.273633, 15.779092], [2.192516, 4.63078, 15.060106], [0.734955, 7.099232, 14.600418], [2.192516, 0.688501, 13.884982], [0.742259, 3.105872, 13.037881], [2.192516, 5.615943, 12.393619], [0.717391, 8.04891, 11.792493], [2.192516, 1.689223, 10.970356], [0.740968, 4.131531, 10.346123], [2.192516, 6.630137, 9.715336], [0.740798, 9.045985, 8.879834], [2.192516, 2.637607, 8.178011], [0.74525, 5.096411, 7.643226], [2.192516, 7.470086, 7.001747], [0.733805, 3.094778, 5.755508], [3.649972, 8.968938, 17.629128], [5.110274, 2.664113, 18.192705], [3.646917, 5.012864, 18.892663], [5.107614, 7.461808, 19.703657], [3.652368, 1.162191, 20.359623], [5.108976, 3.593728, 20.966982], [3.650771, 6.002011, 21.729565], [5.109653, 8.423762, 22.424121], [3.653155, 1.251204, 0.343873], [5.109645, 3.680213, 1.028358], [3.651209, 6.086852, 1.796191], [5.109901, 8.510647, 2.409837], [3.651889, 2.222353, 3.053633], [5.109304, 4.664096, 3.871572], [3.653031, 7.014865, 4.579379], [5.112097, 0.720371, 5.119934], [5.114134, 6.583576, 17.004989], [3.644202, 2.273633, 15.779092], [5.106385, 4.619059, 15.085195], [3.650078, 7.099232, 14.600418], [5.119542, 0.692794, 13.850807], [3.642774, 3.105872, 13.037881], [5.117362, 5.623927, 12.395767], [3.667642, 8.04891, 11.792493], [5.102, 1.670933, 10.986109], [3.644065, 4.131531, 10.346123], [5.105116, 6.604115, 9.721496], [3.644234, 9.045985, 8.879834], [5.107041, 2.637333, 8.184732], [3.639782, 5.096411, 7.643226], [5.110256, 7.465789, 7.006989], [3.651227, 3.094778, 5.755508], [6.566997, 8.968226, 17.638471], [8.023719, 2.664113, 18.192705], [6.566997, 5.018329, 18.886965], [8.02638, 7.461808, 19.703657], [6.566997, 1.16792, 20.359348], [8.025018, 3.593728, 20.966982], [6.566997, 6.001069, 21.726552], [8.024341, 8.423762, 22.424121], [6.566997, 1.254224, 0.342735], [8.024349, 3.680213, 1.028358], [6.566997, 6.087078, 1.795271], [8.024093, 8.510647, 2.409837], [6.566997, 2.223345, 3.057562], [8.02469, 4.664096, 3.871572], [6.566997, 7.011609, 4.581533], [8.021897, 0.720371, 5.119934], [8.01986, 6.583576, 17.004989], [6.566997, 2.249418, 15.764451], [8.027609, 4.619059, 15.085195], [6.566997, 7.089228, 14.5368], [8.014451, 0.692794, 13.850807], [6.566997, 3.134599, 13.039516], [8.016632, 5.623927, 12.395767], [6.566997, 8.059397, 11.750561], [8.031994, 1.670933, 10.986109], [6.566997, 4.091806, 10.341532], [8.028877, 6.604115, 9.721496], [6.566997, 9.017319, 8.93033], [8.026953, 2.637333, 8.184732], [6.566997, 5.0929, 7.658296], [8.023738, 7.465789, 7.006989], [6.566997, 3.101129, 5.763985]]}, "relaxed_by_dft_angstrom": {"symbols": ["Au", "Au", "Au", "Au", "Au", "Au", "Au", "Au", "Au", "Au", "Au", "Au", "Au", "Au", "Au", "Au", "Au", "Au", "Au", "Au", "Au", "Au", "Au", "Au", "Au", "Au", "Au", "Au", "Au", "Au", "Au", "Au", "Au", "Au", "Au", "Au", "Au", "Au", "Au", "Au", "Au", "Au", "Au", "Au", "Au", "Au", "Au", "Au", "Au", "Au", "Au", "Au", "Au", "Au", "Au", "Au", "Au", "Au", "Au", "Au", "Au", "Au", "Au", "Au", "Au", "Au", "Au", "Au", "Au", "Au", "Au", "Au", "Au", "Au", "Au", "Au", "Au", "Au", "Au", "Au", "Au", "Au", "Au", "Au", "Au", "Au", "Au", "Zr", "Au", "Au", "Au", "Au", "Au", "Au", "Au", "Au"], "cell": [[8.748961, 0.0, 0.0], [0.0, 8.748961, 0.0], [0.0, 0.874896, 22.723757]], "positions": [[0.735099, 8.963905, 17.6173], [2.192516, 2.649057, 18.232966], [0.736657, 5.00989, 18.899039], [2.192516, 7.464408, 19.698452], [0.734073, 1.157001, 20.360274], [2.192516, 3.588952, 20.98878], [0.735302, 6.00047, 21.728959], [2.192516, 8.419323, 22.42773], [0.732892, 1.255734, 0.340957], [2.192516, 3.685776, 1.033159], [0.733026, 6.08821, 1.79766], [2.192516, 8.514188, 2.401036], [0.732527, 2.224281, 3.051064], [2.192516, 4.663768, 3.874685], [0.73002, 7.012058, 4.573657], [2.192516, 0.712289, 5.103209], [2.192516, 6.554503, 17.015093], [0.742477, 2.287038, 15.784004], [2.192516, 4.633162, 15.043001], [0.740846, 7.097926, 14.62057], [2.192516, 0.684147, 13.893937], [0.737119, 3.093759, 13.032701], [2.192516, 5.616415, 12.385101], [0.715935, 8.051224, 11.80615], [2.192516, 1.682491, 10.962129], [0.741916, 4.133203, 10.347368], [2.192516, 6.645127, 9.712621], [0.746427, 9.056686, 8.857525], [2.192516, 2.653124, 8.176471], [0.741848, 5.095755, 7.647648], [2.192516, 7.458735, 6.990441], [0.734243, 3.08921, 5.754533], [3.649934, 8.963905, 17.6173], [5.109314, 2.658798, 18.1983], [3.648376, 5.00989, 18.899039], [5.106948, 7.461198, 19.706795], [3.65096, 1.157001, 20.360274], [5.1073, 3.588309, 20.96753], [3.649731, 6.00047, 21.728959], [5.10813, 8.422704, 22.422981], [3.65214, 1.255734, 0.340957], [5.109397, 3.684499, 1.027471], [3.652007, 6.08821, 1.79766], [5.110168, 8.515661, 2.40254], [3.652506, 2.224281, 3.051064], [5.109231, 4.664367, 3.870446], [3.655013, 7.012058, 4.573657], [5.113888, 0.721175, 5.116311], [5.118202, 6.575524, 17.013683], [3.642555, 2.287038, 15.784004], [5.111178, 4.624201, 15.073058], [3.644187, 7.097926, 14.62057], [5.118328, 0.685837, 13.874313], [3.647913, 3.093759, 13.032701], [5.117523, 5.623445, 12.390296], [3.669098, 8.051224, 11.80615], [5.094279, 1.664843, 10.971904], [3.643117, 4.133203, 10.347368], [5.100405, 6.620383, 9.726315], [3.638606, 9.056686, 8.857525], [5.113513, 2.645944, 8.179998], [3.643184, 5.095755, 7.647648], [5.110794, 7.465707, 7.002301], [3.650789, 3.08921, 5.754533], [6.566997, 8.966302, 17.636929], [8.02468, 2.658798, 18.1983], [6.566997, 5.01308, 18.900072], [8.027046, 7.461198, 19.706795], [6.566997, 1.164232, 20.363192], [8.026694, 3.588309, 20.96753], [6.566997, 5.99895, 21.729516], [8.025864, 8.422704, 22.422981], [6.566997, 1.259045, 0.342194], [8.024596, 3.684499, 1.027471], [6.566997, 6.091213, 1.794078], [8.023826, 8.515661, 2.40254], [6.566997, 2.228689, 3.055714], [8.024763, 4.664367, 3.870446], [6.566997, 7.013419, 4.574526], [8.020106, 0.721175, 5.116311], [8.015792, 6.575524, 17.013683], [6.566997, 2.254629, 15.771826], [8.022816, 4.624201, 15.073058], [6.566997, 7.088525, 14.550532], [8.015665, 0.685837, 13.874313], [6.566997, 3.1226, 13.032643], [8.016471, 5.623445, 12.390296], [6.566997, 8.063468, 11.775333], [8.039715, 1.664843, 10.971904], [6.566997, 4.084444, 10.339137], [8.033589, 6.620383, 9.726315], [6.566997, 9.018428, 8.925699], [8.02048, 2.645944, 8.179998], [6.566997, 5.105484, 7.666218], [8.0232, 7.465707, 7.002301], [6.566997, 3.105817, 5.763901]]}}, {"cell": "Σ9(221) tilt boundary with one Zr", "site": "in place of one Au, 0.0 Å from site 9, with like sites only 2.92 Å apart, 12 neighbours at 2.85–2.93 Å and the next at 4.07", "energy_from_the_grain_eV": 0.058, "k_mesh": [4, 4, 2], "energy_eV": -1254726.8572145468, "stress_GPa": [[1.5537, -0.0, -0.0], [-0.0, 0.4845, -0.0602], [-0.0, -0.0602, -0.212]], "total_site_moment_bohr_magnetons": 0.0, "start_made_by": "relaxation in the learned potential PET-OMat", "start_angstrom": {"symbols": ["Au", "Au", "Au", "Au", "Au", "Au", "Au", "Au", "Au", "Au", "Au", "Au", "Au", "Au", "Au", "Au", "Au", "Au", "Au", "Au", "Au", "Au", "Au", "Au", "Au", "Au", "Au", "Au", "Au", "Au", "Au", "Au", "Au", "Au", "Au", "Au", "Au", "Au", "Au", "Au", "Au", "Au", "Au", "Au", "Au", "Au", "Au", "Au", "Au", "Au", "Au", "Au", "Au", "Au", "Au", "Au", "Au", "Au", "Au", "Au", "Au", "Au", "Au", "Au", "Au", "Au", "Au", "Zr", "Au", "Au", "Au", "Au", "Au", "Au", "Au", "Au", "Au", "Au", "Au", "Au", "Au", "Au", "Au", "Au", "Au", "Au", "Au", "Au", "Au", "Au", "Au", "Au", "Au", "Au", "Au", "Au"], "cell": [[8.748961, 0.0, 0.0], [0.0, 8.748961, 0.0], [0.0, 0.874896, 22.723757]], "positions": [[0.733405, 8.935768, 17.627669], [2.193715, 2.630224, 18.194754], [0.719931, 5.026521, 18.904421], [2.172627, 7.460828, 19.69252], [0.727987, 1.158136, 20.350575], [2.19602, 3.614368, 20.981107], [0.724569, 6.02533, 21.718132], [2.202807, 8.456381, 22.433849], [0.736203, 1.276876, 0.357651], [2.199145, 3.699965, 1.049998], [0.733674, 6.120122, 1.791795], [2.190954, 8.542181, 2.424811], [0.734618, 2.251932, 3.07128], [2.194365, 4.70443, 3.871017], [0.733193, 7.05319, 4.580682], [2.187307, 0.752624, 5.150443], [2.195852, 6.537817, 16.980786], [0.736497, 2.238797, 15.752284], [2.197707, 4.585684, 15.054759], [0.736298, 7.054755, 14.556818], [2.189929, 0.664086, 13.874132], [0.737248, 3.073088, 13.014953], [2.194454, 5.585992, 12.389711], [0.735976, 8.037911, 11.785743], [2.19495, 1.658562, 10.959292], [0.734462, 4.100104, 10.350784], [2.193873, 6.610202, 9.73127], [0.734127, 9.028839, 8.892136], [2.192074, 2.624061, 8.168438], [0.734949, 5.099923, 7.687203], [2.192487, 7.463835, 7.008249], [0.735115, 3.151724, 5.756899], [3.650676, 8.921298, 17.617434], [5.107638, 2.630224, 18.194754], [3.650676, 4.990642, 18.882757], [5.128725, 7.460828, 19.69252], [3.650676, 1.182786, 20.348655], [5.105333, 3.614368, 20.981107], [3.650676, 6.02973, 21.732804], [5.098546, 8.456381, 22.433849], [3.650676, 1.279531, 0.349404], [5.102208, 3.699965, 1.049998], [3.650676, 6.114805, 1.795262], [5.110399, 8.542181, 2.424811], [3.650676, 2.233086, 3.084439], [5.106988, 4.70443, 3.871017], [3.650676, 7.055288, 4.580715], [5.114046, 0.752624, 5.150443], [5.105501, 6.537817, 16.980786], [3.650676, 2.22194, 15.766181], [5.103646, 4.585684, 15.054759], [3.650676, 7.067223, 14.579244], [5.111423, 0.664086, 13.874132], [3.650676, 3.072677, 13.021329], [5.106899, 5.585992, 12.389711], [3.650676, 8.03353, 11.798875], [5.106402, 1.658562, 10.959292], [3.650676, 4.095711, 10.349447], [5.10748, 6.610202, 9.73127], [3.650676, 9.027718, 8.891233], [5.109279, 2.624061, 8.168438], [3.650676, 5.101202, 7.688132], [5.108866, 7.463835, 7.008249], [3.650676, 3.147817, 5.760026], [6.567947, 8.935768, 17.627669], [8.025157, 2.674077, 18.170446], [6.581421, 5.026521, 18.904421], [8.025157, 7.471726, 19.675162], [6.573366, 1.158136, 20.350575], [8.025157, 3.579596, 20.987285], [6.576784, 6.02533, 21.718132], [8.025157, 8.450491, 22.421684], [6.56515, 1.276876, 0.357651], [8.025157, 3.70532, 1.041944], [6.567679, 6.120122, 1.791795], [8.025157, 8.549334, 2.445473], [6.566735, 2.251932, 3.07128], [8.025157, 4.704709, 3.866758], [6.56816, 7.05319, 4.580682], [8.025157, 0.760562, 5.166169], [8.025157, 6.564225, 16.969746], [6.564856, 2.238797, 15.752284], [8.025157, 4.587796, 15.044519], [6.565054, 7.054755, 14.556818], [8.025157, 0.663644, 13.866783], [6.564104, 3.073088, 13.014953], [8.025157, 5.589589, 12.390558], [6.565376, 8.037911, 11.785743], [8.025157, 1.663367, 10.958324], [6.566891, 4.100104, 10.350784], [8.025157, 6.609503, 9.731737], [6.567226, 9.028839, 8.892136], [8.025157, 2.623973, 8.167268], [6.566404, 5.099923, 7.687203], [8.025157, 7.460275, 7.009502], [6.566237, 3.151724, 5.756899]]}, "relaxed_by_dft_angstrom": {"symbols": ["Au", "Au", "Au", "Au", "Au", "Au", "Au", "Au", "Au", "Au", "Au", "Au", "Au", "Au", "Au", "Au", "Au", "Au", "Au", "Au", "Au", "Au", "Au", "Au", "Au", "Au", "Au", "Au", "Au", "Au", "Au", "Au", "Au", "Au", "Au", "Au", "Au", "Au", "Au", "Au", "Au", "Au", "Au", "Au", "Au", "Au", "Au", "Au", "Au", "Au", "Au", "Au", "Au", "Au", "Au", "Au", "Au", "Au", "Au", "Au", "Au", "Au", "Au", "Au", "Au", "Au", "Au", "Zr", "Au", "Au", "Au", "Au", "Au", "Au", "Au", "Au", "Au", "Au", "Au", "Au", "Au", "Au", "Au", "Au", "Au", "Au", "Au", "Au", "Au", "Au", "Au", "Au", "Au", "Au", "Au", "Au"], "cell": [[8.748961, 0.0, 0.0], [0.0, 8.748961, 0.0], [0.0, 0.874896, 22.723757]], "positions": [[0.732406, 8.943481, 17.643919], [2.192895, 2.627262, 18.19742], [0.724763, 5.023981, 18.894727], [2.174892, 7.451657, 19.700879], [0.72747, 1.153167, 20.360861], [2.193132, 3.6167, 20.975327], [0.72845, 6.026046, 21.726944], [2.201384, 8.453594, 22.436783], [0.731008, 1.285845, 0.35568], [2.197632, 3.699838, 1.049645], [0.736511, 6.124937, 1.804485], [2.19379, 8.545402, 2.410804], [0.73576, 2.257599, 3.066651], [2.19361, 4.702733, 3.877861], [0.732847, 7.056933, 4.576279], [2.186329, 0.749285, 5.141021], [2.196171, 6.55171, 16.980319], [0.739719, 2.232658, 15.752025], [2.198318, 4.587399, 15.058297], [0.735559, 7.056414, 14.554659], [2.192324, 0.66289, 13.865997], [0.738561, 3.07162, 13.015613], [2.193753, 5.586631, 12.390248], [0.734009, 8.037015, 11.783478], [2.196391, 1.656168, 10.958248], [0.736202, 4.100864, 10.351373], [2.192023, 6.608499, 9.727498], [0.733925, 9.026422, 8.891739], [2.192797, 2.622536, 8.172461], [0.732455, 5.099247, 7.682465], [2.192569, 7.461764, 7.002364], [0.736483, 3.141958, 5.759133], [3.650676, 8.931196, 17.632624], [5.108458, 2.627262, 18.19742], [3.650676, 4.98593, 18.87663], [5.12646, 7.451657, 19.700879], [3.650676, 1.180301, 20.364042], [5.10822, 3.6167, 20.975327], [3.650676, 6.026969, 21.745001], [5.099969, 8.453594, 22.436783], [3.650676, 1.289214, 0.345], [5.10372, 3.699838, 1.049645], [3.650676, 6.109556, 1.803078], [5.107563, 8.545402, 2.410804], [3.650676, 2.235377, 3.08291], [5.107742, 4.702733, 3.877861], [3.650676, 7.0549, 4.575283], [5.115024, 0.749285, 5.141021], [5.105181, 6.55171, 16.980319], [3.650676, 2.218948, 15.76536], [5.103034, 4.587399, 15.058297], [3.650676, 7.064003, 14.58055], [5.109028, 0.66289, 13.865997], [3.650676, 3.075145, 13.023248], [5.107599, 5.586631, 12.390248], [3.650676, 8.028952, 11.796083], [5.104961, 1.656168, 10.958248], [3.650676, 4.098766, 10.352159], [5.10933, 6.608499, 9.727498], [3.650676, 9.021839, 8.887378], [5.108555, 2.622536, 8.172461], [3.650676, 5.096626, 7.687811], [5.108783, 7.461764, 7.002364], [3.650676, 3.13682, 5.761157], [6.568947, 8.943481, 17.643919], [8.025157, 2.696026, 18.158234], [6.57659, 5.023981, 18.894727], [8.025157, 7.454096, 19.672596], [6.573882, 1.153167, 20.360861], [8.025157, 3.577705, 20.980671], [6.572903, 6.026046, 21.726944], [8.025157, 8.445183, 22.427951], [6.570345, 1.285845, 0.35568], [8.025157, 3.72389, 1.043412], [6.564842, 6.124937, 1.804485], [8.025157, 8.554096, 2.436025], [6.565592, 2.257599, 3.066651], [8.025157, 4.704569, 3.877304], [6.568506, 7.056933, 4.576279], [8.025157, 0.760075, 5.155273], [8.025157, 6.566441, 16.963917], [6.561634, 2.232658, 15.752025], [8.025157, 4.58505, 15.046543], [6.565794, 7.056414, 14.554659], [8.025157, 0.665664, 13.868578], [6.562791, 3.07162, 13.015613], [8.025157, 5.586066, 12.388571], [6.567344, 8.037015, 11.783478], [8.025157, 1.663674, 10.957408], [6.56515, 4.100864, 10.351373], [8.025157, 6.608085, 9.728397], [6.567428, 9.026422, 8.891739], [8.025157, 2.625951, 8.170477], [6.568898, 5.099247, 7.682465], [8.025157, 7.466061, 7.003543], [6.56487, 3.141958, 5.759133]]}}, {"cell": "clean Σ11(113) tilt boundary", "k_mesh": [4, 4, 2], "energy_eV": -1263695.1050534805, "stress_GPa": [[1.6013, 0.0228, -0.0602], [0.0228, 1.009, -0.0839], [-0.0602, -0.0839, 0.1366]], "total_site_moment_bohr_magnetons": 0.0, "start_made_by": "relaxation in the learned potential PET-OMat", "start_angstrom": {"symbols": ["Au", "Au", "Au", "Au", "Au", "Au", "Au", "Au", "Au", "Au", "Au", "Au", "Au", "Au", "Au", "Au", "Au", "Au", "Au", "Au", "Au", "Au", "Au", "Au", "Au", "Au", "Au", "Au", "Au", "Au", "Au", "Au", "Au", "Au", "Au", "Au", "Au", "Au", "Au", "Au", "Au", "Au", "Au", "Au", "Au", "Au", "Au", "Au", "Au", "Au", "Au", "Au", "Au", "Au", "Au", "Au", "Au", "Au", "Au", "Au", "Au", "Au", "Au", "Au", "Au", "Au", "Au", "Au", "Au", "Au", "Au", "Au", "Au", "Au", "Au", "Au", "Au", "Au", "Au", "Au", "Au", "Au", "Au", "Au", "Au", "Au", "Au", "Au", "Au", "Au", "Au", "Au", "Au", "Au", "Au", "Au"], "cell": [[8.748961, 0.0, -0.0], [0.0, 9.672341, 0.0], [-1.45816, 0.322411, 20.203903]], "positions": [[1.474496, 0.889188, 15.903014], [1.472455, 3.501271, 17.052538], [0.012107, 1.27836, 18.371809], [0.009896, 3.880504, 19.562474], [2.925532, 1.340649, 0.649553], [2.923322, 3.942793, 1.840217], [1.462973, 1.719882, 3.159488], [1.460933, 4.331966, 4.309012], [0.013176, 3.117841, 14.535569], [1.46879, 0.89803, 13.159774], [1.469209, 3.515287, 12.022887], [0.009664, 1.307419, 10.686783], [2.925765, 3.913735, 9.525243], [1.46622, 1.705866, 8.18914], [1.466639, 4.323123, 7.052253], [2.922253, 2.103312, 5.676458], [2.932656, 5.725358, 15.903014], [2.930615, 8.337442, 17.052538], [1.470267, 6.114531, 18.371809], [1.468057, 8.716675, 19.562474], [4.383692, 6.17682, 0.649553], [4.381482, 8.778964, 1.840217], [2.921134, 6.556053, 3.159488], [2.919093, 9.168136, 4.309012], [1.471336, 7.954012, 14.535569], [2.92695, 5.734201, 13.159774], [2.927369, 8.351458, 12.022887], [1.467824, 6.143589, 10.686783], [4.383925, 8.749905, 9.525243], [2.92438, 6.542037, 8.18914], [2.924799, 9.159294, 7.052253], [4.380413, 6.939483, 5.676458], [4.390816, 0.889188, 15.903014], [4.388776, 3.501271, 17.052538], [2.928428, 1.27836, 18.371809], [2.926217, 3.880504, 19.562474], [5.841853, 1.340649, 0.649553], [5.839642, 3.942793, 1.840217], [4.379294, 1.719882, 3.159488], [4.377253, 4.331966, 4.309012], [2.929496, 3.117841, 14.535569], [4.38511, 0.89803, 13.159774], [4.385529, 3.515287, 12.022887], [2.925984, 1.307419, 10.686783], [5.842086, 3.913735, 9.525243], [4.382541, 1.705866, 8.18914], [4.382959, 4.323123, 7.052253], [5.838574, 2.103312, 5.676458], [5.848977, 5.725358, 15.903014], [5.846936, 8.337442, 17.052538], [4.386588, 6.114531, 18.371809], [4.384377, 8.716675, 19.562474], [7.300013, 6.17682, 0.649553], [7.297802, 8.778964, 1.840217], [5.837454, 6.556053, 3.159488], [5.835413, 9.168136, 4.309012], [4.387656, 7.954012, 14.535569], [5.84327, 5.734201, 13.159774], [5.843689, 8.351458, 12.022887], [4.384144, 6.143589, 10.686783], [7.300246, 8.749905, 9.525243], [5.840701, 6.542037, 8.18914], [5.84112, 9.159294, 7.052253], [7.296734, 6.939483, 5.676458], [7.307137, 0.889188, 15.903014], [7.305096, 3.501271, 17.052538], [5.844748, 1.27836, 18.371809], [5.842537, 3.880504, 19.562474], [0.009212, 1.340649, 0.649553], [0.007001, 3.942793, 1.840217], [7.295614, 1.719882, 3.159488], [7.293574, 4.331966, 4.309012], [5.845817, 3.117841, 14.535569], [7.301431, 0.89803, 13.159774], [7.30185, 3.515287, 12.022887], [5.842305, 1.307419, 10.686783], [0.009445, 3.913735, 9.525243], [7.298861, 1.705866, 8.18914], [7.29928, 4.323123, 7.052253], [0.005933, 2.103312, 5.676458], [0.016336, 5.725358, 15.903014], [0.014295, 8.337442, 17.052538], [7.302908, 6.114531, 18.371809], [7.300698, 8.716675, 19.562474], [1.467372, 6.17682, 0.649553], [1.465161, 8.778964, 1.840217], [0.004813, 6.556053, 3.159488], [0.002772, 9.168136, 4.309012], [7.303977, 7.954012, 14.535569], [0.010629, 5.734201, 13.159774], [0.011048, 8.351458, 12.022887], [7.300465, 6.143589, 10.686783], [1.467605, 8.749905, 9.525243], [0.00806, 6.542037, 8.18914], [0.008479, 9.159294, 7.052253], [1.464093, 6.939483, 5.676458]]}, "relaxed_by_dft_angstrom": {"symbols": ["Au", "Au", "Au", "Au", "Au", "Au", "Au", "Au", "Au", "Au", "Au", "Au", "Au", "Au", "Au", "Au", "Au", "Au", "Au", "Au", "Au", "Au", "Au", "Au", "Au", "Au", "Au", "Au", "Au", "Au", "Au", "Au", "Au", "Au", "Au", "Au", "Au", "Au", "Au", "Au", "Au", "Au", "Au", "Au", "Au", "Au", "Au", "Au", "Au", "Au", "Au", "Au", "Au", "Au", "Au", "Au", "Au", "Au", "Au", "Au", "Au", "Au", "Au", "Au", "Au", "Au", "Au", "Au", "Au", "Au", "Au", "Au", "Au", "Au", "Au", "Au", "Au", "Au", "Au", "Au", "Au", "Au", "Au", "Au", "Au", "Au", "Au", "Au", "Au", "Au", "Au", "Au", "Au", "Au", "Au", "Au"], "cell": [[8.748961, 0.0, 0.0], [0.0, 9.672341, 0.0], [-1.45816, 0.322411, 20.203903]], "positions": [[1.462733, 0.82337, 15.901835], [1.465332, 3.448402, 17.048125], [0.008065, 1.247848, 18.374719], [0.009498, 3.867455, 19.557189], [2.92593, 1.353698, 0.654838], [2.927363, 3.973306, 1.837307], [1.470097, 1.772751, 3.163901], [1.472696, 4.397784, 4.310191], [0.010022, 3.039723, 14.536268], [1.473554, 0.843399, 13.15572], [1.470501, 3.47619, 12.028495], [0.010741, 1.298794, 10.679949], [2.924688, 3.92236, 9.532078], [1.464928, 1.744964, 8.183531], [1.461875, 4.377754, 7.056307], [2.925407, 2.181431, 5.675758], [2.920893, 5.65954, 15.901835], [2.923492, 8.284573, 17.048125], [1.466226, 6.084018, 18.374719], [1.467659, 8.703626, 19.557189], [4.384091, 6.189869, 0.654838], [4.385524, 8.809476, 1.837307], [2.928257, 6.608922, 3.163901], [2.930856, 9.233954, 4.310191], [1.468182, 7.875893, 14.536268], [2.931714, 5.67957, 13.15572], [2.928662, 8.31236, 12.028495], [1.468901, 6.134964, 10.679949], [4.382848, 8.75853, 9.532078], [2.923088, 6.581134, 8.183531], [2.920035, 9.213925, 7.056307], [4.383567, 7.017601, 5.675758], [4.379053, 0.82337, 15.901835], [4.381652, 3.448402, 17.048125], [2.924386, 1.247848, 18.374719], [2.925819, 3.867455, 19.557189], [5.842251, 1.353698, 0.654838], [5.843684, 3.973306, 1.837307], [4.386417, 1.772751, 3.163901], [4.389017, 4.397784, 4.310191], [2.926343, 3.039723, 14.536268], [4.389874, 0.843399, 13.15572], [4.386822, 3.47619, 12.028495], [2.927061, 1.298794, 10.679949], [5.841008, 3.92236, 9.532078], [4.381248, 1.744964, 8.183531], [4.378195, 4.377754, 7.056307], [5.841727, 2.181431, 5.675758], [5.837213, 5.65954, 15.901835], [5.839812, 8.284573, 17.048125], [4.382546, 6.084018, 18.374719], [4.383979, 8.703626, 19.557189], [7.300411, 6.189869, 0.654838], [7.301844, 8.809476, 1.837307], [5.844578, 6.608922, 3.163901], [5.847177, 9.233954, 4.310191], [4.384503, 7.875893, 14.536268], [5.848035, 5.67957, 13.15572], [5.844982, 8.31236, 12.028495], [4.385221, 6.134964, 10.679949], [7.299168, 8.75853, 9.532078], [5.839408, 6.581134, 8.183531], [5.836355, 9.213925, 7.056307], [7.299887, 7.017601, 5.675758], [7.295373, 0.82337, 15.901835], [7.297973, 3.448402, 17.048125], [5.840706, 1.247848, 18.374719], [5.842139, 3.867455, 19.557189], [0.00961, 1.353698, 0.654838], [0.011043, 3.973306, 1.837307], [7.302738, 1.772751, 3.163901], [7.305337, 4.397784, 4.310191], [5.842663, 3.039723, 14.536268], [7.306195, 0.843399, 13.15572], [7.303142, 3.47619, 12.028495], [5.843382, 1.298794, 10.679949], [0.008368, 3.92236, 9.532078], [7.297568, 1.744964, 8.183531], [7.294516, 4.377754, 7.056307], [0.009086, 2.181431, 5.675758], [0.004572, 5.65954, 15.901835], [0.007172, 8.284573, 17.048125], [7.298866, 6.084018, 18.374719], [7.300299, 8.703626, 19.557189], [1.46777, 6.189869, 0.654838], [1.469203, 8.809476, 1.837307], [0.011937, 6.608922, 3.163901], [0.014536, 9.233954, 4.310191], [7.300823, 7.875893, 14.536268], [0.015394, 5.67957, 13.15572], [0.012341, 8.31236, 12.028495], [7.301542, 6.134964, 10.679949], [1.466528, 8.75853, 9.532078], [0.006767, 6.581134, 8.183531], [0.003715, 9.213925, 7.056307], [1.467247, 7.017601, 5.675758]]}}, {"cell": "Σ11(113) tilt boundary with one Zr", "site": "in place of one Au, 0.0 Å from site 2, with like sites only 2.92 Å apart, 12 neighbours at 2.86–2.94 Å and the next at 4.11", "energy_from_the_grain_eV": -0.122, "k_mesh": [4, 4, 2], "energy_eV": -1254728.496132029, "stress_GPa": [[1.3174, 0.0108, -0.0088], [0.0108, 0.6996, -0.0328], [-0.0088, -0.0328, -0.1906]], "total_site_moment_bohr_magnetons": 0.0, "start_made_by": "relaxation in the learned potential PET-OMat", "start_angstrom": {"symbols": ["Au", "Zr", "Au", "Au", "Au", "Au", "Au", "Au", "Au", "Au", "Au", "Au", "Au", "Au", "Au", "Au", "Au", "Au", "Au", "Au", "Au", "Au", "Au", "Au", "Au", "Au", "Au", "Au", "Au", "Au", "Au", "Au", "Au", "Au", "Au", "Au", "Au", "Au", "Au", "Au", "Au", "Au", "Au", "Au", "Au", "Au", "Au", "Au", "Au", "Au", "Au", "Au", "Au", "Au", "Au", "Au", "Au", "Au", "Au", "Au", "Au", "Au", "Au", "Au", "Au", "Au", "Au", "Au", "Au", "Au", "Au", "Au", "Au", "Au", "Au", "Au", "Au", "Au", "Au", "Au", "Au", "Au", "Au", "Au", "Au", "Au", "Au", "Au", "Au", "Au", "Au", "Au", "Au", "Au", "Au", "Au"], "cell": [[8.748961, 0.0, 0.0], [0.0, 9.672341, 0.0], [-1.45816, 0.322411, 20.203903]], "positions": [[1.4573, 0.799404, 15.891917], [1.461074, 3.419452, 17.060918], [0.016832, 1.247873, 18.365809], [0.015701, 3.875574, 19.553626], [2.925476, 1.376873, 0.682989], [2.929917, 4.009858, 1.848594], [1.470074, 1.804321, 3.171447], [1.478254, 4.429322, 4.319669], [0.020554, 3.018075, 14.557239], [1.472621, 0.830105, 13.149973], [1.474634, 3.471016, 12.021529], [0.012967, 1.297992, 10.684882], [2.929631, 3.930475, 9.531125], [1.471001, 1.761456, 8.190058], [1.463805, 4.398325, 7.062355], [2.928134, 2.204729, 5.679596], [2.907481, 5.612631, 15.90698], [2.917967, 8.255392, 17.04908], [1.465283, 6.068505, 18.371316], [1.467845, 8.721092, 19.569485], [4.385224, 6.212512, 0.663757], [4.388503, 8.83717, 1.845173], [2.931662, 6.643426, 3.170596], [2.93033, 9.263628, 4.314992], [1.463702, 7.826858, 14.528162], [2.945534, 5.658724, 13.148665], [2.930776, 8.3042, 12.036715], [1.473711, 6.141431, 10.683672], [4.38256, 8.764894, 9.531973], [2.924803, 6.598472, 8.185755], [2.924891, 9.234856, 7.059343], [4.385968, 7.043752, 5.681419], [4.385559, 0.773387, 15.898928], [4.36031, 3.416459, 17.052427], [2.911835, 1.248313, 18.366076], [2.921363, 3.875719, 19.553558], [5.842234, 1.373725, 0.657379], [5.849756, 3.995437, 1.858785], [4.390922, 1.803516, 3.171347], [4.392614, 4.428793, 4.315293], [2.910471, 3.020736, 14.556652], [4.394182, 0.832566, 13.150569], [4.396595, 3.463571, 12.016628], [2.932663, 1.299536, 10.684697], [5.842656, 3.933176, 9.522828], [4.384644, 1.762246, 8.185364], [4.377478, 4.40033, 7.055428], [5.845266, 2.210184, 5.683332], [5.831251, 5.623881, 15.910324], [5.835912, 8.252055, 17.057271], [4.394279, 6.09043, 18.390824], [4.386057, 8.708226, 19.572964], [7.301677, 6.195063, 0.681198], [7.302214, 8.838529, 1.847844], [5.848429, 6.642805, 3.173133], [5.846656, 9.266878, 4.319588], [4.383888, 7.850992, 14.532934], [5.850635, 5.659565, 13.161446], [5.844883, 8.296861, 12.021685], [4.387526, 6.13636, 10.680447], [7.306053, 8.764196, 9.533971], [5.841417, 6.599437, 8.189154], [5.841865, 9.236322, 7.062901], [7.301452, 7.048803, 5.686355], [7.27872, 0.77173, 15.898314], [7.310075, 3.414876, 17.051996], [5.839516, 1.232601, 18.38085], [5.843538, 3.871482, 19.568955], [0.008384, 1.373983, 0.658285], [0.012245, 3.995785, 1.860017], [7.30456, 1.806615, 3.17369], [7.30904, 4.436366, 4.33489], [5.839702, 3.003973, 14.533313], [7.30045, 0.830964, 13.149724], [7.299, 3.463367, 12.017843], [5.846922, 1.293894, 10.670749], [0.015355, 3.929526, 9.538608], [7.305235, 1.761402, 8.187163], [7.30229, 4.401769, 7.073611], [0.013099, 2.209042, 5.682428], [0.004512, 5.61102, 15.907319], [0.004961, 8.254424, 17.049354], [7.285553, 6.090185, 18.391445], [7.298572, 8.708073, 19.573323], [1.469808, 6.212792, 0.66396], [1.46646, 8.837243, 1.845297], [0.015136, 6.64187, 3.173683], [0.014251, 9.266915, 4.319689], [7.292329, 7.848728, 14.532759], [0.008659, 5.657457, 13.148749], [0.011147, 8.302577, 12.036623], [7.305337, 6.135456, 10.681117], [1.471478, 8.769483, 9.538363], [0.013721, 6.600885, 8.190388], [0.01097, 9.236434, 7.063099], [1.468313, 7.044205, 5.680303]]}, "relaxed_by_dft_angstrom": {"symbols": ["Au", "Zr", "Au", "Au", "Au", "Au", "Au", "Au", "Au", "Au", "Au", "Au", "Au", "Au", "Au", "Au", "Au", "Au", "Au", "Au", "Au", "Au", "Au", "Au", "Au", "Au", "Au", "Au", "Au", "Au", "Au", "Au", "Au", "Au", "Au", "Au", "Au", "Au", "Au", "Au", "Au", "Au", "Au", "Au", "Au", "Au", "Au", "Au", "Au", "Au", "Au", "Au", "Au", "Au", "Au", "Au", "Au", "Au", "Au", "Au", "Au", "Au", "Au", "Au", "Au", "Au", "Au", "Au", "Au", "Au", "Au", "Au", "Au", "Au", "Au", "Au", "Au", "Au", "Au", "Au", "Au", "Au", "Au", "Au", "Au", "Au", "Au", "Au", "Au", "Au", "Au", "Au", "Au", "Au", "Au", "Au"], "cell": [[8.748961, 0.0, 0.0], [0.0, 9.672341, 0.0], [-1.45816, 0.322411, 20.203903]], "positions": [[1.459599, 0.818583, 15.89127], [1.464638, 3.42915, 17.063962], [0.013276, 1.245859, 18.369071], [0.006723, 3.860005, 19.557838], [2.925046, 1.361214, 0.689728], [2.924665, 4.004805, 1.850258], [1.471213, 1.800875, 3.174241], [1.47608, 4.431499, 4.321321], [0.030138, 3.042797, 14.549101], [1.474261, 0.83023, 13.153441], [1.475646, 3.469996, 12.026793], [0.011397, 1.295087, 10.690782], [2.925918, 3.924512, 9.530981], [1.469424, 1.753814, 8.190068], [1.46532, 4.396751, 7.065517], [2.929569, 2.209919, 5.683561], [2.919234, 5.625445, 15.909667], [2.915677, 8.265952, 17.051709], [1.463658, 6.058597, 18.376481], [1.463477, 8.710831, 19.567779], [4.382217, 6.198401, 0.660942], [4.388522, 8.821384, 1.841112], [2.930344, 6.644545, 3.174872], [2.933056, 9.269974, 4.313764], [1.469712, 7.830578, 14.535377], [2.941979, 5.670546, 13.150992], [2.929853, 8.305362, 12.028911], [1.469142, 6.133607, 10.682258], [4.384084, 8.762449, 9.528356], [2.923456, 6.599934, 8.188437], [2.927943, 9.233568, 7.059541], [4.38884, 7.045018, 5.680819], [4.391835, 0.795941, 15.900343], [4.367769, 3.43046, 17.063134], [2.914471, 1.245364, 18.367583], [2.916708, 3.860775, 19.564749], [5.840282, 1.358531, 0.661476], [5.843456, 3.986639, 1.863073], [4.387198, 1.803787, 3.170521], [4.394971, 4.432151, 4.31598], [2.913953, 3.040243, 14.558956], [4.395676, 0.840156, 13.147797], [4.392041, 3.467493, 12.011005], [2.930928, 1.296073, 10.684726], [5.840698, 3.931432, 9.518584], [4.386685, 1.760573, 8.184179], [4.376668, 4.401314, 7.057997], [5.848862, 2.205099, 5.682683], [5.836371, 5.641793, 15.902231], [5.837361, 8.26362, 17.054629], [4.392179, 6.082828, 18.38779], [4.385801, 8.690876, 19.571065], [7.301486, 6.174392, 0.678516], [7.301691, 8.824604, 1.840304], [5.848372, 6.640936, 3.170267], [5.848605, 9.270229, 4.311926], [4.390768, 7.879463, 14.534209], [5.847608, 5.668794, 13.154676], [5.844857, 8.300923, 12.021413], [4.383401, 6.134315, 10.679857], [7.305865, 8.762215, 9.533584], [5.842808, 6.596693, 8.190302], [5.843701, 9.230623, 7.060052], [7.30443, 7.045627, 5.685308], [7.281379, 0.792167, 15.901951], [7.310678, 3.425347, 17.048146], [5.838004, 1.231855, 18.386937], [5.840887, 3.859325, 19.577063], [0.009181, 1.355349, 0.664298], [0.012452, 3.984749, 1.864654], [7.303195, 1.807436, 3.168817], [7.308696, 4.437092, 4.33576], [5.842352, 3.027059, 14.523443], [7.300739, 0.842048, 13.150495], [7.298736, 3.467528, 12.009337], [5.84469, 1.292416, 10.670154], [0.014513, 3.920878, 9.537905], [7.303411, 1.756892, 8.187663], [7.303755, 4.398765, 7.074445], [0.011957, 2.204176, 5.68428], [0.005813, 5.624127, 15.908405], [0.012155, 8.262081, 17.048054], [7.283125, 6.081207, 18.385374], [7.295239, 8.691358, 19.567416], [1.467533, 6.198271, 0.659889], [1.465784, 8.820839, 1.846309], [0.012281, 6.638552, 3.171897], [0.010926, 9.268312, 4.313552], [7.290693, 7.876948, 14.532165], [0.007667, 5.666524, 13.149958], [0.010597, 8.302015, 12.037747], [7.303989, 6.132371, 10.681488], [1.467595, 8.766046, 9.539004], [0.013065, 6.597197, 8.190417], [0.012698, 9.232299, 7.061256], [1.470899, 7.049131, 5.6799]]}}, {"cell": "Σ11(113) tilt boundary with one Zr", "site": "in place of one Au, 0.0 Å from site 4, with like sites only 2.86 Å apart, 12 neighbours at 2.88–2.94 Å and the next at 4.06", "energy_from_the_grain_eV": -0.045, "k_mesh": [4, 4, 2], "energy_eV": -1254728.4188239751, "stress_GPa": [[1.276, 0.035, -0.0216], [0.035, 0.7036, -0.0659], [-0.0216, -0.0659, -0.1855]], "total_site_moment_bohr_magnetons": 0.0, "start_made_by": "relaxation in the learned potential PET-OMat", "start_angstrom": {"symbols": ["Au", "Au", "Au", "Au", "Au", "Au", "Au", "Au", "Au", "Au", "Au", "Au", "Zr", "Au", "Au", "Au", "Au", "Au", "Au", "Au", "Au", "Au", "Au", "Au", "Au", "Au", "Au", "Au", "Au", "Au", "Au", "Au", "Au", "Au", "Au", "Au", "Au", "Au", "Au", "Au", "Au", "Au", "Au", "Au", "Au", "Au", "Au", "Au", "Au", "Au", "Au", "Au", "Au", "Au", "Au", "Au", "Au", "Au", "Au", "Au", "Au", "Au", "Au", "Au", "Au", "Au", "Au", "Au", "Au", "Au", "Au", "Au", "Au", "Au", "Au", "Au", "Au", "Au", "Au", "Au", "Au", "Au", "Au", "Au", "Au", "Au", "Au", "Au", "Au", "Au", "Au", "Au", "Au", "Au", "Au", "Au"], "cell": [[8.748961, 0.0, 0.0], [0.0, 9.672341, 0.0], [-1.45816, 0.322411, 20.203903]], "positions": [[1.462523, 0.802167, 15.912095], [1.464313, 3.433395, 17.058269], [0.011538, 1.238582, 18.384742], [0.008313, 3.867148, 19.56489], [2.923994, 1.361847, 0.659274], [2.927533, 3.990033, 1.828965], [1.463909, 1.799148, 3.163228], [1.467997, 4.435134, 4.293677], [0.0079, 3.026668, 14.558941], [1.471745, 0.824003, 13.170803], [1.479891, 3.462946, 12.017195], [0.002409, 1.282066, 10.697002], [2.929191, 3.932819, 9.514461], [1.484223, 1.777567, 8.196019], [1.455807, 4.411024, 7.063186], [2.924783, 2.232756, 5.649435], [2.916629, 5.64223, 15.908445], [2.925329, 8.268692, 17.053205], [1.46784, 6.07482, 18.380421], [1.469637, 8.702, 19.561238], [4.384479, 6.197871, 0.658663], [4.381682, 8.824487, 1.839577], [2.927654, 6.639275, 3.161056], [2.922599, 9.26619, 4.310501], [1.467513, 7.851892, 14.542255], [2.93568, 5.652173, 13.172694], [2.93069, 8.291038, 12.039816], [1.478712, 6.121275, 10.676808], [4.386532, 8.769884, 9.537862], [2.928368, 6.588744, 8.189791], [2.929853, 9.251911, 7.052393], [4.383291, 7.057536, 5.67588], [4.384504, 0.801421, 15.912797], [4.376948, 3.432297, 17.053014], [2.924664, 1.238292, 18.379435], [2.927153, 3.86518, 19.560085], [5.837557, 1.359396, 0.659485], [5.847054, 3.987238, 1.836693], [4.383969, 1.799376, 3.1632], [4.390592, 4.435953, 4.296126], [2.923388, 3.007083, 14.547409], [4.389706, 0.824782, 13.170847], [4.382469, 3.463066, 12.015406], [2.930634, 1.314112, 10.691847], [5.828274, 3.919678, 9.537075], [4.374556, 1.777675, 8.197722], [4.398001, 4.411477, 7.064184], [5.836518, 2.202241, 5.67928], [5.834291, 5.637827, 15.908848], [5.838589, 8.262475, 17.058876], [4.380972, 6.076586, 18.380357], [4.384849, 8.701254, 19.564189], [7.30031, 6.197045, 0.659955], [7.298997, 8.821601, 1.842638], [5.846382, 6.632529, 3.167028], [5.839654, 9.259863, 4.309992], [4.386134, 7.852895, 14.542349], [5.851927, 5.666434, 13.162598], [5.852528, 8.308118, 12.04402], [4.384115, 6.122707, 10.676268], [7.30484, 8.763835, 9.536784], [5.858912, 6.620762, 8.181368], [5.848399, 9.239966, 7.051467], [7.301624, 7.0222, 5.667733], [7.297379, 0.795307, 15.92334], [7.295773, 3.42747, 17.069899], [5.839523, 1.236881, 18.386364], [5.83806, 3.866152, 19.558294], [0.007627, 1.359836, 0.659982], [0.003944, 3.987312, 1.835401], [7.298543, 1.790066, 3.16407], [7.303212, 4.407926, 4.315876], [5.840918, 3.026894, 14.556747], [7.305495, 0.846337, 13.184699], [7.305597, 3.470082, 12.043801], [5.860941, 1.281985, 10.697784], [0.029922, 3.918772, 9.536389], [7.303874, 1.756927, 8.184062], [7.30101, 4.3995, 7.063687], [0.012394, 2.203344, 5.679445], [-0.000976, 5.638424, 15.909349], [0.011293, 8.263241, 17.058649], [7.298195, 6.076127, 18.378573], [7.300722, 8.701709, 19.564463], [1.466447, 6.19859, 0.656529], [1.467199, 8.824858, 1.839957], [0.010009, 6.632557, 3.166578], [0.005869, 9.2591, 4.310884], [7.301248, 7.860366, 14.547979], [0.018239, 5.666113, 13.163641], [0.009598, 8.307804, 12.043089], [7.306746, 6.133551, 10.688376], [1.475556, 8.768635, 9.537709], [-0.000706, 6.620795, 8.180702], [0.01076, 9.239922, 7.052219], [1.470816, 7.056333, 5.675648]]}, "relaxed_by_dft_angstrom": {"symbols": ["Au", "Au", "Au", "Au", "Au", "Au", "Au", "Au", "Au", "Au", "Au", "Au", "Zr", "Au", "Au", "Au", "Au", "Au", "Au", "Au", "Au", "Au", "Au", "Au", "Au", "Au", "Au", "Au", "Au", "Au", "Au", "Au", "Au", "Au", "Au", "Au", "Au", "Au", "Au", "Au", "Au", "Au", "Au", "Au", "Au", "Au", "Au", "Au", "Au", "Au", "Au", "Au", "Au", "Au", "Au", "Au", "Au", "Au", "Au", "Au", "Au", "Au", "Au", "Au", "Au", "Au", "Au", "Au", "Au", "Au", "Au", "Au", "Au", "Au", "Au", "Au", "Au", "Au", "Au", "Au", "Au", "Au", "Au", "Au", "Au", "Au", "Au", "Au", "Au", "Au", "Au", "Au", "Au", "Au", "Au", "Au"], "cell": [[8.748961, 0.0, 0.0], [0.0, 9.672341, 0.0], [-1.45816, 0.322411, 20.203903]], "positions": [[1.460544, 0.801827, 15.911081], [1.466489, 3.432147, 17.059732], [0.00735, 1.238064, 18.380531], [0.008331, 3.86531, 19.568906], [2.923129, 1.35995, 0.654891], [2.928437, 3.990461, 1.832301], [1.465876, 1.801629, 3.161432], [1.472209, 4.4371, 4.292875], [0.009559, 3.033472, 14.557168], [1.474165, 0.840611, 13.166109], [1.478097, 3.475919, 12.003536], [0.001202, 1.293401, 10.690157], [2.929927, 3.937709, 9.503989], [1.478152, 1.763256, 8.199623], [1.455823, 4.39402, 7.056103], [2.927187, 2.212927, 5.647951], [2.922017, 5.642743, 15.916047], [2.926036, 8.269516, 17.055433], [1.465799, 6.072598, 18.380763], [1.465698, 8.701513, 19.558997], [4.383141, 6.201355, 0.655078], [4.38199, 8.828661, 1.838136], [2.92684, 6.644045, 3.153722], [2.926586, 9.265054, 4.314747], [1.470001, 7.860393, 14.545891], [2.933659, 5.657028, 13.186215], [2.928858, 8.300347, 12.045292], [1.477335, 6.131027, 10.68899], [4.381591, 8.760904, 9.543262], [2.927845, 6.570297, 8.19374], [2.928241, 9.234228, 7.062992], [4.382298, 7.04209, 5.676399], [4.38548, 0.802889, 15.911887], [4.376962, 3.434236, 17.054773], [2.924524, 1.236747, 18.379764], [2.925216, 3.863259, 19.563498], [5.841376, 1.360776, 0.658603], [5.84402, 3.987318, 1.837469], [4.385361, 1.800179, 3.161892], [4.385257, 4.436507, 4.298122], [2.922946, 3.009241, 14.545266], [4.388907, 0.838103, 13.16808], [4.378356, 3.475454, 12.011479], [2.930824, 1.312705, 10.692004], [5.830818, 3.929199, 9.537532], [4.377728, 1.764317, 8.197574], [4.405186, 4.395344, 7.06265], [5.843347, 2.191279, 5.67948], [5.836445, 5.637899, 15.909941], [5.839179, 8.261425, 17.055813], [4.381853, 6.077092, 18.386187], [4.385293, 8.703364, 19.565674], [7.301637, 6.193619, 0.662553], [7.29794, 8.821502, 1.846109], [5.844269, 6.634799, 3.165141], [5.838349, 9.259417, 4.313998], [4.384848, 7.859538, 14.5406], [5.849837, 5.673035, 13.165148], [5.854724, 8.325031, 12.04766], [4.384841, 6.13167, 10.68898], [7.30353, 8.765485, 9.541038], [5.85889, 6.607966, 8.18464], [5.848349, 9.219374, 7.057897], [7.302084, 7.016294, 5.665815], [7.29643, 0.798938, 15.917395], [7.297788, 3.429746, 17.074403], [5.837216, 1.239031, 18.380256], [5.836391, 3.864835, 19.560398], [0.006211, 1.357196, 0.656795], [0.005489, 3.983383, 1.833365], [7.300638, 1.788565, 3.16352], [7.304426, 4.408537, 4.308819], [5.842524, 3.031385, 14.557474], [7.306211, 0.86463, 13.176375], [7.306242, 3.482917, 12.038541], [5.856613, 1.29245, 10.690318], [0.028591, 3.929825, 9.526847], [7.302194, 1.747341, 8.181564], [7.302376, 4.385028, 7.056677], [0.013777, 2.191525, 5.678516], [0.001712, 5.638307, 15.910316], [0.008276, 8.263235, 17.059862], [7.296399, 6.074673, 18.379819], [7.295503, 8.703095, 19.565879], [1.464935, 6.200273, 0.652305], [1.468431, 8.827733, 1.839717], [0.009952, 6.635117, 3.164919], [0.012834, 9.259334, 4.312537], [7.303148, 7.866025, 14.545557], [0.01864, 5.676158, 13.164261], [0.00737, 8.326767, 12.044923], [7.305756, 6.141794, 10.691307], [1.475913, 8.761108, 9.541072], [-0.000253, 6.60811, 8.182633], [0.007187, 9.220497, 7.055637], [1.474591, 7.043378, 5.674683]]}}, {"cell": "Σ11(113) tilt boundary with one Zr", "site": "in place of one Au, 0.0 Å from site 1, with like sites only 2.75 Å apart, 11 neighbours at 2.74–2.95 Å and the next at 3.97", "energy_from_the_grain_eV": 0.073, "k_mesh": [4, 4, 2], "energy_eV": -1254728.2985112343, "stress_GPa": [[1.2924, 0.0304, -0.0248], [0.0304, 0.7246, -0.0659], [-0.0248, -0.0659, -0.2834]], "total_site_moment_bohr_magnetons": 0.0, "start_made_by": "relaxation in the learned potential PET-OMat", "start_angstrom": {"symbols": ["Au", "Au", "Au", "Au", "Au", "Au", "Au", "Au", "Au", "Au", "Au", "Au", "Au", "Au", "Au", "Au", "Au", "Au", "Au", "Au", "Au", "Au", "Au", "Au", "Au", "Au", "Au", "Au", "Au", "Au", "Au", "Au", "Au", "Au", "Au", "Au", "Au", "Au", "Au", "Au", "Au", "Au", "Au", "Au", "Au", "Au", "Zr", "Au", "Au", "Au", "Au", "Au", "Au", "Au", "Au", "Au", "Au", "Au", "Au", "Au", "Au", "Au", "Au", "Au", "Au", "Au", "Au", "Au", "Au", "Au", "Au", "Au", "Au", "Au", "Au", "Au", "Au", "Au", "Au", "Au", "Au", "Au", "Au", "Au", "Au", "Au", "Au", "Au", "Au", "Au", "Au", "Au", "Au", "Au", "Au", "Au"], "cell": [[8.748961, 0.0, 0.0], [0.0, 9.672341, 0.0], [-1.45816, 0.322411, 20.203903]], "positions": [[1.463204, 0.800343, 15.909905], [1.464942, 3.432179, 17.059663], [0.0097, 1.236621, 18.377802], [0.000378, 3.864974, 19.548449], [2.922187, 1.357054, 0.65446], [2.919668, 3.984778, 1.813394], [1.46689, 1.807386, 3.16243], [1.471857, 4.439394, 4.302962], [0.009746, 3.011327, 14.56281], [1.473374, 0.818865, 13.166827], [1.4742, 3.460325, 12.055666], [0.013457, 1.308288, 10.709354], [2.938145, 3.921931, 9.518423], [1.454215, 1.743634, 8.202076], [1.494665, 4.39368, 7.053443], [2.939172, 2.241445, 5.691911], [2.916242, 5.638963, 15.90652], [2.92205, 8.265087, 17.053778], [1.464153, 6.0762, 18.376598], [1.468491, 8.701273, 19.561583], [4.382723, 6.199514, 0.653245], [4.38469, 8.831139, 1.844909], [2.925385, 6.642567, 3.146916], [2.930582, 9.277099, 4.313623], [1.466108, 7.85243, 14.544883], [2.934639, 5.660561, 13.161364], [2.928402, 8.292221, 12.033228], [1.471734, 6.124344, 10.687021], [4.386776, 8.749785, 9.539438], [2.930709, 6.587134, 8.179066], [2.929921, 9.240672, 7.065096], [4.384934, 7.011885, 5.673849], [4.376041, 0.801371, 15.909591], [4.378388, 3.432021, 17.054594], [2.923927, 1.237225, 18.380716], [2.926934, 3.865147, 19.556161], [5.843042, 1.358482, 0.65586], [5.851315, 3.986199, 1.8163], [4.387588, 1.80894, 3.153293], [4.388448, 4.443001, 4.297771], [2.924518, 3.017502, 14.549238], [4.389041, 0.815587, 13.166502], [4.389187, 3.450661, 12.043268], [2.9309, 1.28793, 10.695641], [5.837219, 3.921802, 9.519325], [4.386759, 1.779044, 8.193626], [4.38483, 4.411835, 7.046593], [5.839112, 2.243174, 5.692706], [5.831797, 5.641278, 15.908422], [5.836326, 8.2658, 17.055832], [4.381927, 6.076255, 18.378582], [4.382417, 8.701994, 19.562768], [7.300113, 6.205118, 0.655473], [7.302344, 8.833171, 1.845321], [5.847481, 6.64399, 3.147096], [5.845896, 9.278224, 4.313249], [4.382075, 7.854537, 14.541906], [5.852097, 5.660185, 13.162072], [5.848107, 8.292082, 12.033102], [4.38974, 6.120652, 10.700122], [7.30825, 8.766626, 9.547974], [5.842121, 6.586405, 8.179329], [5.83689, 9.241037, 7.064695], [7.305431, 7.067427, 5.673304], [7.290845, 0.799039, 15.913605], [7.290915, 3.431081, 17.046376], [5.836957, 1.236905, 18.379415], [5.850014, 3.86687, 19.550844], [0.008036, 1.362795, 0.652274], [0.011463, 4.000398, 1.838183], [7.309054, 1.808417, 3.163283], [7.30592, 4.440877, 4.30397], [5.836968, 3.017353, 14.545778], [7.304779, 0.819254, 13.169467], [7.305818, 3.460866, 12.056562], [5.846597, 1.287953, 10.696256], [0.013385, 3.922425, 9.548223], [7.319225, 1.742944, 8.201108], [7.275018, 4.393533, 7.05498], [0.015606, 2.221175, 5.679809], [-0.002289, 5.639151, 15.908321], [0.005215, 8.267145, 17.054375], [7.298849, 6.081287, 18.381918], [7.300684, 8.706582, 19.563189], [1.466863, 6.20444, 0.656294], [1.467124, 8.832475, 1.845282], [0.011782, 6.649603, 3.167197], [0.01407, 9.282685, 4.322396], [7.297832, 7.853439, 14.545043], [0.018804, 5.660929, 13.165404], [0.013392, 8.294185, 12.036926], [7.308905, 6.12451, 10.6863], [1.465228, 8.766889, 9.547865], [0.012826, 6.587284, 8.192769], [0.008978, 9.228485, 7.068868], [1.463821, 7.066841, 5.67264]]}, "relaxed_by_dft_angstrom": {"symbols": ["Au", "Au", "Au", "Au", "Au", "Au", "Au", "Au", "Au", "Au", "Au", "Au", "Au", "Au", "Au", "Au", "Au", "Au", "Au", "Au", "Au", "Au", "Au", "Au", "Au", "Au", "Au", "Au", "Au", "Au", "Au", "Au", "Au", "Au", "Au", "Au", "Au", "Au", "Au", "Au", "Au", "Au", "Au", "Au", "Au", "Au", "Zr", "Au", "Au", "Au", "Au", "Au", "Au", "Au", "Au", "Au", "Au", "Au", "Au", "Au", "Au", "Au", "Au", "Au", "Au", "Au", "Au", "Au", "Au", "Au", "Au", "Au", "Au", "Au", "Au", "Au", "Au", "Au", "Au", "Au", "Au", "Au", "Au", "Au", "Au", "Au", "Au", "Au", "Au", "Au", "Au", "Au", "Au", "Au", "Au", "Au"], "cell": [[8.748961, 0.0, 0.0], [0.0, 9.672341, 0.0], [-1.45816, 0.322411, 20.203903]], "positions": [[1.46805, 0.795788, 15.909699], [1.465693, 3.431561, 17.060915], [0.00864, 1.238882, 18.377369], [-0.002185, 3.871058, 19.547481], [2.921219, 1.361525, 0.647639], [2.914775, 3.982004, 1.811792], [1.466055, 1.802504, 3.160148], [1.469709, 4.431467, 4.312591], [0.011991, 3.01283, 14.565739], [1.47244, 0.824786, 13.165212], [1.474785, 3.467407, 12.053682], [0.011817, 1.321994, 10.707744], [2.939464, 3.938076, 9.516518], [1.456857, 1.747574, 8.198219], [1.495547, 4.383402, 7.058705], [2.936498, 2.209296, 5.694167], [2.918385, 5.637223, 15.909095], [2.923986, 8.263371, 17.055749], [1.461118, 6.080282, 18.375388], [1.469693, 8.70348, 19.56556], [4.38357, 6.193002, 0.652408], [4.386577, 8.836739, 1.838524], [2.926322, 6.642006, 3.142526], [2.931317, 9.271585, 4.308476], [1.466058, 7.853937, 14.543517], [2.934891, 5.665163, 13.162646], [2.926543, 8.299936, 12.034921], [1.47002, 6.1378, 10.690635], [4.38614, 8.759808, 9.543687], [2.935577, 6.584642, 8.179619], [2.935385, 9.227506, 7.063061], [4.386978, 6.997925, 5.657703], [4.377358, 0.79997, 15.909822], [4.380901, 3.429828, 17.053983], [2.922509, 1.243469, 18.379505], [2.926659, 3.871209, 19.555121], [5.845721, 1.362112, 0.648016], [5.855523, 3.982718, 1.820291], [4.385082, 1.809971, 3.147421], [4.380426, 4.435583, 4.285976], [2.923087, 3.021579, 14.54906], [4.387596, 0.816255, 13.165987], [4.386089, 3.452442, 12.04485], [2.927851, 1.302534, 10.694367], [5.832904, 3.937989, 9.525057], [4.387663, 1.775343, 8.203395], [4.393873, 4.401293, 7.026067], [5.835976, 2.209541, 5.69153], [5.838764, 5.637847, 15.911614], [5.837628, 8.26535, 17.054442], [4.382434, 6.076269, 18.377396], [4.379255, 8.703599, 19.561434], [7.300247, 6.205646, 0.656083], [7.302376, 8.831514, 1.842661], [5.844465, 6.639324, 3.142607], [5.843232, 9.270233, 4.309325], [4.384703, 7.857059, 14.542174], [5.845509, 5.666554, 13.165049], [5.848357, 8.301138, 12.031451], [4.389203, 6.132669, 10.705896], [7.307266, 8.779343, 9.547488], [5.844376, 6.587508, 8.178844], [5.833859, 9.227303, 7.062672], [7.30992, 7.056491, 5.672423], [7.294018, 0.796865, 15.912749], [7.293793, 3.428501, 17.049716], [5.838109, 1.236237, 18.377363], [5.848428, 3.869248, 19.5513], [0.009948, 1.368101, 0.651768], [0.009814, 4.001116, 1.845239], [7.306494, 1.801969, 3.159737], [7.302299, 4.430622, 4.319759], [5.839617, 3.016533, 14.547167], [7.304623, 0.825294, 13.169014], [7.299333, 3.468251, 12.05964], [5.847407, 1.301461, 10.697821], [0.012476, 3.931228, 9.559502], [7.313527, 1.746213, 8.198259], [7.283119, 4.381629, 7.067167], [0.012227, 2.194596, 5.674406], [-0.000883, 5.642025, 15.910093], [0.00672, 8.271291, 17.059722], [7.298566, 6.086706, 18.382272], [7.297979, 8.70946, 19.566712], [1.467076, 6.20595, 0.658712], [1.466312, 8.831511, 1.843786], [0.009692, 6.641825, 3.167975], [0.012399, 9.27133, 4.324331], [7.301349, 7.854039, 14.541342], [0.017479, 5.662017, 13.165842], [0.013299, 8.302026, 12.033281], [7.306702, 6.136508, 10.691773], [1.468242, 8.779781, 9.545726], [0.015211, 6.589432, 8.19491], [0.010845, 9.222245, 7.074059], [1.465337, 7.057363, 5.671757]]}}, {"cell": "clean Σ5(100) twist boundary", "k_mesh": [4, 4, 2], "energy_eV": -1316346.947718376, "stress_GPa": [[1.8846, -0.038, -0.0541], [-0.038, 1.7833, 0.018], [-0.0541, 0.018, 0.1908]], "total_site_moment_bohr_magnetons": 0.0, "start_made_by": "relaxation in the learned potential PET-OMat", "start_angstrom": {"symbols": ["Au", "Au", "Au", "Au", "Au", "Au", "Au", "Au", "Au", "Au", "Au", "Au", "Au", "Au", "Au", "Au", "Au", "Au", "Au", "Au", "Au", "Au", "Au", "Au", "Au", "Au", "Au", "Au", "Au", "Au", "Au", "Au", "Au", "Au", "Au", "Au", "Au", "Au", "Au", "Au", "Au", "Au", "Au", "Au", "Au", "Au", "Au", "Au", "Au", "Au", "Au", "Au", "Au", "Au", "Au", "Au", "Au", "Au", "Au", "Au", "Au", "Au", "Au", "Au", "Au", "Au", "Au", "Au", "Au", "Au", "Au", "Au", "Au", "Au", "Au", "Au", "Au", "Au", "Au", "Au", "Au", "Au", "Au", "Au", "Au", "Au", "Au", "Au", "Au", "Au", "Au", "Au", "Au", "Au", "Au", "Au", "Au", "Au", "Au", "Au"], "cell": [[8.748961, -2.91632, 0.0], [2.91632, 8.748961, 0.0], [1.749792, -0.583264, 21.268301]], "positions": [[10.52832, 2.248546, 17.20622], [4.685574, 2.324675, 16.860195], [4.673985, 5.31329, 17.206249], [7.675675, 2.337467, 17.205697], [10.43812, -0.601266, 17.205359], [11.928068, 3.802462, 19.191777], [6.127068, 3.735578, 19.197805], [9.05504, 0.870618, 19.289798], [3.24663, 0.924336, 19.188972], [3.276237, 3.7679, 19.193999], [0.018773, 0.001207, 0.010574], [10.527249, -0.582976, 21.277035], [10.520151, 2.338549, 21.267928], [2.93247, 2.913242, 0.02152], [2.925372, 5.834768, 0.012413], [1.524553, 1.449329, 2.097671], [10.176384, 1.483891, 2.09545], [10.205991, 4.327455, 2.100476], [4.397581, 4.381173, 1.99965], [7.325553, 1.516214, 2.091643], [2.9243, 3.003246, 4.083229], [3.014501, 5.853057, 4.08409], [5.776946, 2.914324, 4.083752], [8.778636, -0.061499, 4.0832], [8.767047, 2.927117, 4.429254], [2.695462, 1.97962, 14.71824], [10.855504, 3.252784, 14.71735], [4.333188, 4.31359, 14.71738], [6.668658, 2.67314, 14.717902], [9.053063, 0.868845, 15.063404], [4.685056, 2.32728, 12.633801], [4.145741, 6.396571, 12.731822], [9.364015, -1.114792, 12.734627], [8.74641, 2.862464, 12.725794], [11.046468, 1.177823, 12.729601], [9.642631, -3.206745, 10.644724], [9.058894, 0.871101, 10.633778], [2.635133, 2.047729, 10.646564], [10.817488, 3.204062, 10.642885], [4.393726, 4.380691, 10.655671], [8.767564, 2.924512, 8.655648], [2.406153, 4.073968, 8.559848], [4.706211, 2.389328, 8.563655], [4.088606, 6.366584, 8.554822], [9.30688, -1.14478, 8.557627], [10.757159, 3.272172, 6.571209], [4.399557, 4.382946, 6.226045], [6.783963, 2.578652, 6.571547], [9.119432, 0.938202, 6.572069], [2.597117, 1.999008, 6.572098], [4.695679, -0.667775, 17.20622], [10.518215, 5.240995, 16.860195], [7.590305, -0.519351, 17.206249], [1.843034, -0.578853, 17.205697], [7.521799, 5.231375, 17.205359], [6.095427, 0.886142, 19.191777], [9.043388, -2.097063, 19.197805], [6.138719, 6.703259, 19.289798], [9.079271, 3.840657, 19.188972], [9.108878, 6.684221, 19.193999], [5.851414, 2.917528, 0.010574], [7.610928, 5.249665, 21.277035], [4.68751, -0.577771, 21.267928], [8.765111, 5.829563, 0.02152], [5.841692, 0.002127, 0.012413], [7.357194, 4.36565, 2.097671], [4.343743, -1.432429, 2.09545], [4.37335, 1.411135, 2.100476], [7.313901, -1.451468, 1.99965], [4.409232, 7.348855, 2.091643], [8.756941, 5.919566, 4.083229], [5.930821, 0.020416, 4.08409], [11.609587, 5.830644, 4.083752], [5.862316, 5.771142, 4.0832], [2.934406, 0.010796, 4.429254], [8.528103, 4.89594, 14.71824], [5.022863, 0.336463, 14.71735], [7.249509, -1.519051, 14.71738], [9.584978, -3.159501, 14.717902], [6.136743, 6.701486, 15.063404], [10.517697, 5.2436, 12.633801], [7.062061, 0.56393, 12.731822], [6.447695, 4.717849, 12.734627], [2.913769, -0.053857, 12.725794], [5.213827, -1.738497, 12.729601], [6.72631, 2.625896, 10.644724], [6.142574, 6.703742, 10.633778], [8.467774, 4.96405, 10.646564], [4.984847, 0.287742, 10.642885], [7.310047, -1.45195, 10.655671], [2.934923, 0.008191, 8.655648], [5.322473, -1.758673, 8.559848], [10.538852, 5.305648, 8.563655], [7.004926, 0.533943, 8.554822], [6.39056, 4.687861, 8.557627], [4.924518, 0.355851, 6.571209], [7.315878, -1.449695, 6.226045], [3.867642, 8.411293, 6.571547], [6.203112, 6.770843, 6.572069], [8.429758, 4.915328, 6.572098]]}, "relaxed_by_dft_angstrom": {"symbols": ["Au", "Au", "Au", "Au", "Au", "Au", "Au", "Au", "Au", "Au", "Au", "Au", "Au", "Au", "Au", "Au", "Au", "Au", "Au", "Au", "Au", "Au", "Au", "Au", "Au", "Au", "Au", "Au", "Au", "Au", "Au", "Au", "Au", "Au", "Au", "Au", "Au", "Au", "Au", "Au", "Au", "Au", "Au", "Au", "Au", "Au", "Au", "Au", "Au", "Au", "Au", "Au", "Au", "Au", "Au", "Au", "Au", "Au", "Au", "Au", "Au", "Au", "Au", "Au", "Au", "Au", "Au", "Au", "Au", "Au", "Au", "Au", "Au", "Au", "Au", "Au", "Au", "Au", "Au", "Au", "Au", "Au", "Au", "Au", "Au", "Au", "Au", "Au", "Au", "Au", "Au", "Au", "Au", "Au", "Au", "Au", "Au", "Au", "Au", "Au"], "cell": [[8.748961, -2.91632, 0.0], [2.91632, 8.748961, 0.0], [1.749792, -0.583264, 21.268301]], "positions": [[10.526207, 2.264002, 17.208182], [4.684093, 2.327112, 16.847706], [4.674184, 5.304876, 17.207951], [7.659124, 2.337966, 17.210229], [10.451172, -0.59909, 17.207412], [11.932421, 3.810074, 19.191038], [6.125629, 3.748337, 19.205041], [9.05925, 0.8701, 19.289341], [3.245659, 0.915497, 19.188831], [3.271506, 3.769402, 19.191925], [0.018774, 0.001207, 0.010574], [10.532606, -0.584734, 21.27878], [10.524332, 2.340078, 21.271041], [2.928289, 2.911713, 0.018408], [2.920015, 5.836526, 0.010669], [1.5202, 1.441717, 2.098411], [10.181115, 1.48239, 2.097524], [10.206961, 4.336295, 2.100617], [4.393371, 4.381691, 2.000107], [7.326992, 1.503454, 2.084407], [2.926414, 2.98779, 4.081267], [3.001449, 5.850881, 4.082037], [5.793497, 2.913825, 4.07922], [8.778437, -0.053084, 4.081498], [8.768527, 2.92468, 4.441743], [2.686326, 1.989192, 14.716188], [10.850295, 3.246172, 14.715649], [4.344153, 4.324686, 14.715418], [6.682198, 2.663608, 14.71337], [9.05571, 0.869907, 15.075893], [4.681378, 2.329391, 12.634258], [4.146825, 6.405272, 12.732562], [9.359488, -1.122446, 12.734768], [8.755216, 2.871808, 12.718558], [11.051153, 1.176186, 12.731675], [9.642631, -3.206745, 10.644724], [9.061322, 0.867369, 10.63689], [2.629792, 2.049537, 10.64482], [10.822828, 3.202255, 10.644629], [4.391299, 4.384423, 10.652558], [8.771243, 2.922401, 8.655191], [2.401467, 4.075605, 8.557774], [4.697404, 2.379983, 8.570891], [4.093133, 6.374237, 8.554681], [9.305796, -1.153481, 8.556887], [10.766295, 3.262599, 6.573261], [4.396911, 4.381885, 6.213555], [6.770423, 2.588183, 6.576078], [9.108468, 0.927105, 6.574031], [2.602325, 2.005619, 6.5738], [4.693566, -0.652319, 17.208182], [10.516734, 5.243432, 16.847706], [7.590505, -0.527765, 17.207951], [1.826484, -0.578354, 17.210229], [7.534852, 5.233551, 17.207412], [6.09978, 0.893754, 19.191038], [9.041949, -2.084303, 19.205041], [6.142929, 6.702741, 19.289341], [9.0783, 3.831817, 19.188831], [9.104147, 6.685722, 19.191925], [5.851414, 2.917528, 0.010574], [7.616285, 5.247906, 21.27878], [4.691691, -0.576242, 21.271041], [8.760929, 5.828033, 0.018408], [5.836336, 0.003885, 0.010669], [7.352841, 4.358038, 2.098411], [4.348474, -1.433931, 2.097524], [4.374321, 1.419974, 2.100617], [7.309692, -1.450949, 2.000107], [4.410671, 7.336095, 2.084407], [8.759055, 5.90411, 4.081267], [5.917769, 0.018241, 4.082037], [11.626137, 5.830146, 4.07922], [5.862116, 5.779556, 4.081498], [2.935887, 0.008359, 4.441743], [8.518966, 4.905513, 14.716188], [5.017655, 0.329852, 14.715649], [7.260473, -1.507954, 14.715418], [9.598518, -3.169032, 14.71337], [6.139389, 6.702547, 15.075893], [10.514018, 5.245711, 12.634258], [7.063145, 0.572632, 12.732562], [6.443167, 4.710195, 12.734768], [2.922576, -0.044512, 12.718558], [5.218513, -1.740134, 12.731675], [6.72631, 2.625896, 10.644724], [6.145001, 6.700009, 10.63689], [8.462433, 4.965857, 10.64482], [4.990188, 0.285934, 10.644629], [7.307619, -1.448218, 10.652558], [2.938603, 0.00608, 8.655191], [5.317788, -1.757035, 8.557774], [10.530045, 5.296304, 8.570891], [7.009453, 0.541597, 8.554681], [6.389475, 4.67916, 8.556887], [4.933654, 0.346279, 6.573261], [7.313232, -1.450756, 6.213555], [3.854103, 8.420824, 6.576078], [6.192147, 6.759746, 6.574031], [8.434966, 4.92194, 6.5738]]}}, {"cell": "Σ5(100) twist boundary with one Zr", "site": "in place of one Au, 0.1 Å from site 3, 12 neighbours at 2.86–3.01 Å and the next at 4.05", "energy_from_the_grain_eV": -0.258, "k_mesh": [4, 4, 2], "energy_eV": -1307380.4777282104, "stress_GPa": [[1.5437, 0.0308, -0.0086], [0.0308, 1.5064, -0.0919], [-0.0086, -0.0919, 0.0116]], "total_site_moment_bohr_magnetons": 0.0, "start_made_by": "relaxation in the learned potential PET-OMat", "start_angstrom": {"symbols": ["Au", "Au", "Au", "Au", "Au", "Au", "Au", "Au", "Au", "Au", "Au", "Au", "Au", "Au", "Au", "Au", "Au", "Au", "Au", "Au", "Au", "Au", "Au", "Au", "Au", "Au", "Au", "Au", "Au", "Au", "Au", "Au", "Au", "Au", "Au", "Au", "Au", "Au", "Au", "Au", "Au", "Au", "Au", "Au", "Au", "Au", "Au", "Au", "Au", "Au", "Au", "Au", "Au", "Au", "Au", "Au", "Au", "Au", "Au", "Au", "Au", "Au", "Au", "Au", "Au", "Au", "Au", "Au", "Au", "Zr", "Au", "Au", "Au", "Au", "Au", "Au", "Au", "Au", "Au", "Au", "Au", "Au", "Au", "Au", "Au", "Au", "Au", "Au", "Au", "Au", "Au", "Au", "Au", "Au", "Au", "Au", "Au", "Au", "Au", "Au"], "cell": [[8.748961, -2.91632, 0.0], [2.91632, 8.748961, 0.0], [1.749792, -0.583264, 21.268301]], "positions": [[10.5712, 2.227425, 17.190361], [4.690971, 2.323144, 16.84789], [4.70736, 5.277376, 17.22719], [7.691864, 2.3281, 17.198601], [10.451241, -0.637994, 17.205191], [11.95105, 3.775263, 19.199613], [6.152736, 3.708671, 19.204757], [9.082291, 0.850994, 19.284124], [3.266583, 0.884656, 19.183082], [3.287457, 3.734202, 19.189429], [0.05552, -0.05066, 0.037518], [10.55806, -0.622322, 21.269964], [10.542211, 2.304519, 21.275822], [2.948713, 2.866108, 0.01194], [2.959708, 5.802696, 0.025838], [1.548233, 1.357822, 2.100142], [10.175368, 1.421053, 2.096271], [10.242472, 4.284393, 2.098257], [4.401553, 4.336431, 2.017984], [7.348677, 1.450294, 2.098966], [2.944749, 2.899595, 4.059685], [2.979557, 5.755117, 4.088821], [5.784304, 2.836242, 4.093566], [8.812661, -0.105588, 4.116179], [8.73417, 2.926059, 4.454696], [2.689028, 2.029246, 14.71125], [10.832365, 3.286539, 14.721521], [4.329784, 4.36296, 14.719834], [6.674686, 2.702224, 14.724222], [9.057616, 0.881559, 15.075459], [4.675863, 2.369359, 12.640285], [4.133358, 6.453713, 12.744771], [9.350129, -1.080645, 12.740379], [8.741398, 2.913085, 12.718829], [11.040559, 1.223219, 12.737864], [9.627583, -3.148207, 10.651385], [9.049438, 0.918924, 10.645065], [2.61641, 2.105624, 10.649376], [10.805505, 3.257011, 10.652594], [4.370321, 4.436241, 10.663358], [8.755719, 2.975605, 8.660999], [2.381615, 4.14819, 8.555614], [4.670379, 2.43201, 8.582433], [4.063417, 6.435925, 8.566396], [9.283916, -1.079376, 8.576017], [10.743124, 3.348025, 6.565759], [4.369303, 4.389262, 6.227967], [6.745488, 2.663274, 6.605694], [9.080483, 0.992795, 6.572067], [2.567611, 2.062836, 6.58744], [4.710338, -0.669764, 17.202335], [10.520136, 5.24479, 16.848175], [7.601004, -0.531481, 17.208052], [1.830245, -0.610773, 17.215744], [7.55719, 5.213373, 17.215723], [6.122472, 0.866112, 19.186101], [9.061341, -2.113317, 19.20473], [6.167857, 6.67911, 19.281052], [9.112129, 3.795039, 19.179755], [9.129296, 6.655547, 19.186779], [5.869819, 2.872809, 0.012905], [7.637568, 5.201107, 21.288153], [4.711478, -0.639375, 21.285114], [8.788629, 5.787581, 0.022955], [5.870839, -0.045743, 0.000701], [7.363837, 4.291803, 2.11543], [4.366803, -1.49971, 2.107072], [4.418596, 1.354198, 2.080768], [7.351365, -1.472479, 2.010147], [4.435135, 7.237057, 2.110983], [8.812264, 5.853864, 4.069754], [5.932948, -0.046351, 4.097027], [11.660954, 5.742032, 4.074187], [5.883531, 5.732821, 4.10727], [2.90017, -0.061204, 4.406307], [8.508349, 4.944312, 14.707392], [5.01055, 0.357645, 14.721563], [7.251256, -1.478803, 14.711817], [9.59869, -3.126397, 14.727596], [6.136919, 6.715964, 15.081152], [10.506687, 5.287834, 12.63752], [7.053341, 0.617971, 12.738453], [6.427344, 4.752646, 12.739699], [2.912846, -0.002015, 12.722116], [5.207436, -1.696451, 12.730582], [6.711011, 2.682903, 10.650227], [6.123209, 6.753894, 10.646682], [8.443793, 5.021199, 10.64553], [4.975184, 0.338456, 10.649632], [7.287589, -1.394943, 10.657705], [2.92448, 0.062168, 8.660007], [5.288044, -1.684187, 8.555955], [10.495804, 5.357952, 8.585168], [6.986473, 0.60492, 8.562665], [6.361653, 4.744627, 8.575544], [4.905486, 0.419233, 6.55409], [7.290694, -1.418908, 6.240706], [3.820718, 8.50892, 6.614911], [6.144461, 6.81249, 6.585122], [8.388541, 4.990333, 6.586842]]}, "relaxed_by_dft_angstrom": {"symbols": ["Au", "Au", "Au", "Au", "Au", "Au", "Au", "Au", "Au", "Au", "Au", "Au", "Au", "Au", "Au", "Au", "Au", "Au", "Au", "Au", "Au", "Au", "Au", "Au", "Au", "Au", "Au", "Au", "Au", "Au", "Au", "Au", "Au", "Au", "Au", "Au", "Au", "Au", "Au", "Au", "Au", "Au", "Au", "Au", "Au", "Au", "Au", "Au", "Au", "Au", "Au", "Au", "Au", "Au", "Au", "Au", "Au", "Au", "Au", "Au", "Au", "Au", "Au", "Au", "Au", "Au", "Au", "Au", "Au", "Zr", "Au", "Au", "Au", "Au", "Au", "Au", "Au", "Au", "Au", "Au", "Au", "Au", "Au", "Au", "Au", "Au", "Au", "Au", "Au", "Au", "Au", "Au", "Au", "Au", "Au", "Au", "Au", "Au", "Au", "Au"], "cell": [[8.748961, -2.91632, 0.0], [2.91632, 8.748961, 0.0], [1.749792, -0.583264, 21.268301]], "positions": [[10.569683, 2.23013, 17.18921], [4.691069, 2.323767, 16.843533], [4.703631, 5.284899, 17.221718], [7.689661, 2.324759, 17.197106], [10.451309, -0.634006, 17.198419], [11.957095, 3.77404, 19.201818], [6.14924, 3.709373, 19.201279], [9.078367, 0.850062, 19.278671], [3.268526, 0.885007, 19.181582], [3.290741, 3.733944, 19.181894], [0.058133, -0.045547, 0.037609], [10.554498, -0.617245, 21.257856], [10.539896, 2.305947, 21.266994], [2.950272, 2.8687, 0.010479], [2.95737, 5.803068, 0.03703], [1.538413, 1.384026, 2.100985], [10.16232, 1.429629, 2.090953], [10.238262, 4.29539, 2.096197], [4.403804, 4.32915, 2.015733], [7.338328, 1.447681, 2.093325], [2.939462, 2.910854, 4.067583], [2.970418, 5.754454, 4.076617], [5.779867, 2.835129, 4.093669], [8.809018, -0.099728, 4.12165], [8.734497, 2.915332, 4.459064], [2.689603, 2.030694, 14.705738], [10.831815, 3.284655, 14.717864], [4.334838, 4.361628, 14.71845], [6.676644, 2.699208, 14.721985], [9.054949, 0.883354, 15.076585], [4.675161, 2.372624, 12.635629], [4.132651, 6.453658, 12.749017], [9.349523, -1.079882, 12.735248], [8.740139, 2.914366, 12.715808], [11.038174, 1.223091, 12.737562], [9.629434, -3.14948, 10.650316], [9.047263, 0.917265, 10.640233], [2.614385, 2.104254, 10.647514], [10.80467, 3.257782, 10.654275], [4.367335, 4.438647, 10.666202], [8.758207, 2.974897, 8.661535], [2.383715, 4.147568, 8.561647], [4.673538, 2.434266, 8.583208], [4.06829, 6.437153, 8.570913], [9.279799, -1.08914, 8.573456], [10.75679, 3.345975, 6.562936], [4.370029, 4.399805, 6.221957], [6.745292, 2.652162, 6.602537], [9.090386, 0.99161, 6.581843], [2.572383, 2.063842, 6.594047], [4.71587, -0.672231, 17.202407], [10.525724, 5.243222, 16.846899], [7.600559, -0.536323, 17.209161], [1.836608, -0.605761, 17.212705], [7.555084, 5.20935, 17.211332], [6.120322, 0.864406, 19.184978], [9.059162, -2.116548, 19.195062], [6.169422, 6.675638, 19.286651], [9.112339, 3.796027, 19.173848], [9.123452, 6.650554, 19.192875], [5.867838, 2.875415, 0.010148], [7.633447, 5.201118, 21.297798], [4.70853, -0.635581, 21.298861], [8.78869, 5.786253, 0.019325], [5.865373, -0.045695, -0.003383], [7.366724, 4.284188, 2.118739], [4.379535, -1.504175, 2.105499], [4.412293, 1.346064, 2.092271], [7.352415, -1.468074, 2.004813], [4.438298, 7.258417, 2.129424], [8.80378, 5.858364, 4.07922], [5.943482, -0.045839, 4.105578], [11.646291, 5.752777, 4.086161], [5.878415, 5.728383, 4.101749], [2.901426, -0.063237, 4.394486], [8.515846, 4.942155, 14.707366], [5.009461, 0.358777, 14.719907], [7.254463, -1.474636, 14.709389], [9.597987, -3.12438, 14.72654], [6.140924, 6.718148, 15.084531], [10.507471, 5.29044, 12.633969], [7.051911, 0.618626, 12.735722], [6.426657, 4.753376, 12.742159], [2.912386, 3.6e-05, 12.722376], [5.204035, -1.698285, 12.736507], [6.710357, 2.682369, 10.647962], [6.122902, 6.75303, 10.652196], [8.441991, 5.019408, 10.648172], [4.975308, 0.335613, 10.652001], [7.283597, -1.39643, 10.660102], [2.930712, 0.059901, 8.662495], [5.288784, -1.693766, 8.558368], [10.500323, 5.355181, 8.582602], [6.985192, 0.601811, 8.564212], [6.35899, 4.741313, 8.576057], [4.899743, 0.416279, 6.558018], [7.295758, -1.418239, 6.252898], [3.841404, 8.497043, 6.609458], [6.15683, 6.806582, 6.579285], [8.393303, 4.971919, 6.591982]]}}, {"cell": "Σ5(100) twist boundary with one Zr", "site": "in place of one Au, 0.1 Å from site 2, 12 neighbours at 2.97–3.04 Å and the next at 4.09", "energy_from_the_grain_eV": -0.163, "k_mesh": [4, 4, 2], "energy_eV": -1307380.3823192366, "stress_GPa": [[1.5923, -0.0122, -0.0743], [-0.0122, 1.5489, 0.0039], [-0.0743, 0.0039, -0.0157]], "total_site_moment_bohr_magnetons": 0.0, "start_made_by": "relaxation in the learned potential PET-OMat", "start_angstrom": {"symbols": ["Au", "Au", "Au", "Au", "Au", "Au", "Au", "Au", "Au", "Au", "Au", "Au", "Au", "Au", "Au", "Au", "Au", "Au", "Au", "Au", "Au", "Au", "Au", "Au", "Zr", "Au", "Au", "Au", "Au", "Au", "Au", "Au", "Au", "Au", "Au", "Au", "Au", "Au", "Au", "Au", "Au", "Au", "Au", "Au", "Au", "Au", "Au", "Au", "Au", "Au", "Au", "Au", "Au", "Au", "Au", "Au", "Au", "Au", "Au", "Au", "Au", "Au", "Au", "Au", "Au", "Au", "Au", "Au", "Au", "Au", "Au", "Au", "Au", "Au", "Au", "Au", "Au", "Au", "Au", "Au", "Au", "Au", "Au", "Au", "Au", "Au", "Au", "Au", "Au", "Au", "Au", "Au", "Au", "Au", "Au", "Au", "Au", "Au", "Au", "Au"], "cell": [[8.748961, -2.91632, 0.0], [2.91632, 8.748961, 0.0], [1.749792, -0.583264, 21.268301]], "positions": [[10.536111, 2.266177, 17.213361], [4.683132, 2.333166, 16.854607], [4.680227, 5.308983, 17.216023], [7.667575, 2.340006, 17.209172], [10.45661, -0.592229, 17.217652], [11.943252, 3.816009, 19.195636], [6.133489, 3.748796, 19.206212], [9.058641, 0.873748, 19.291965], [3.256124, 0.915901, 19.184764], [3.279709, 3.76954, 19.199077], [0.030724, 0.000186, 0.011979], [10.534297, -0.58524, 21.276999], [10.533107, 2.343065, 21.251086], [2.932328, 2.908217, 0.017659], [2.935253, 5.832007, 0.008109], [1.509762, 1.429347, 2.096762], [10.174581, 1.474743, 2.104892], [10.22503, 4.324657, 2.10494], [4.401312, 4.38355, 2.007734], [7.327401, 1.520421, 2.09538], [2.908721, 2.942438, 4.08862], [2.991622, 5.801456, 4.087405], [5.81618, 2.967469, 4.081377], [8.73642, -0.038365, 4.087591], [8.777214, 2.925344, 4.362822], [2.677496, 1.993311, 14.724263], [10.83335, 3.250359, 14.717567], [4.331206, 4.330768, 14.727962], [6.678075, 2.672772, 14.718638], [9.052079, 0.87472, 15.079754], [4.67883, 2.34333, 12.648919], [4.13784, 6.406436, 12.746906], [9.346096, -1.111857, 12.752092], [8.745807, 2.880429, 12.708549], [11.041967, 1.185294, 12.737197], [9.637422, -3.206106, 10.672006], [9.057796, 0.876713, 10.63489], [2.619734, 2.056067, 10.675335], [10.814465, 3.210301, 10.638682], [4.384473, 4.390007, 10.662092], [8.768415, 2.925632, 8.64037], [2.406088, 4.08927, 8.560249], [4.697086, 2.373135, 8.596068], [4.085339, 6.390019, 8.582552], [9.314037, -1.145648, 8.585266], [10.75283, 3.30089, 6.547473], [4.396467, 4.382622, 6.218059], [6.779516, 2.551413, 6.550627], [9.141383, 0.942244, 6.550182], [2.633876, 2.014155, 6.607665], [4.701371, -0.658373, 17.205972], [10.513339, 5.242034, 16.851953], [7.602705, -0.528816, 17.210025], [1.829608, -0.571569, 17.20952], [7.536731, 5.230178, 17.207994], [6.105915, 0.894693, 19.182888], [9.050794, -2.081355, 19.209513], [6.149618, 6.708318, 19.286988], [9.085558, 3.837323, 19.190007], [9.112429, 6.687424, 19.18809], [5.856157, 2.927584, 0.008533], [7.630307, 5.255022, 21.277089], [4.701517, -0.574542, 21.265864], [8.773998, 5.837053, 0.017266], [5.840293, 0.014958, 0.011308], [7.37609, 4.369626, 2.104314], [4.374325, -1.416827, 2.099138], [4.368629, 1.440519, 2.100145], [7.317059, -1.446438, 2.009557], [4.433392, 7.318025, 2.084222], [8.817764, 5.889064, 4.083789], [5.879638, 0.046858, 4.093621], [11.677392, 5.803548, 4.086366], [5.896104, 5.823756, 4.091019], [2.93944, 0.008614, 4.470425], [8.508625, 4.909553, 14.713608], [5.011842, 0.343101, 14.723632], [7.243868, -1.502952, 14.723765], [9.581828, -3.163648, 14.721482], [6.132382, 6.708098, 15.081083], [10.502104, 5.249184, 12.637312], [7.058653, 0.582614, 12.738544], [6.435478, 4.714206, 12.73674], [2.915247, -0.042244, 12.739047], [5.215178, -1.73526, 12.741469], [6.723332, 2.629997, 10.638278], [6.146018, 6.703652, 10.660101], [8.456167, 4.967562, 10.636883], [4.988123, 0.297158, 10.671654], [7.3044, -1.442779, 10.663188], [2.937269, 0.011875, 8.691149], [5.305419, -1.757047, 8.58209], [10.51592, 5.308093, 8.570317], [7.016422, 0.53656, 8.557621], [6.378, 4.672736, 8.55821], [4.935111, 0.311523, 6.606899], [7.311673, -1.450408, 6.217709], [3.846403, 8.460843, 6.612289], [6.14963, 6.757659, 6.609992], [8.390551, 4.909372, 6.544492]]}, "relaxed_by_dft_angstrom": {"symbols": ["Au", "Au", "Au", "Au", "Au", "Au", "Au", "Au", "Au", "Au", "Au", "Au", "Au", "Au", "Au", "Au", "Au", "Au", "Au", "Au", "Au", "Au", "Au", "Au", "Zr", "Au", "Au", "Au", "Au", "Au", "Au", "Au", "Au", "Au", "Au", "Au", "Au", "Au", "Au", "Au", "Au", "Au", "Au", "Au", "Au", "Au", "Au", "Au", "Au", "Au", "Au", "Au", "Au", "Au", "Au", "Au", "Au", "Au", "Au", "Au", "Au", "Au", "Au", "Au", "Au", "Au", "Au", "Au", "Au", "Au", "Au", "Au", "Au", "Au", "Au", "Au", "Au", "Au", "Au", "Au", "Au", "Au", "Au", "Au", "Au", "Au", "Au", "Au", "Au", "Au", "Au", "Au", "Au", "Au", "Au", "Au", "Au", "Au", "Au", "Au"], "cell": [[8.748961, -2.91632, 0.0], [2.91632, 8.748961, 0.0], [1.749792, -0.583264, 21.268301]], "positions": [[10.534736, 2.273883, 17.220475], [4.694723, 2.3296, 16.84946], [4.678463, 5.313972, 17.21769], [7.671955, 2.347309, 17.206346], [10.456196, -0.587797, 17.213478], [11.942254, 3.819426, 19.19559], [6.131537, 3.747626, 19.202741], [9.056113, 0.872778, 19.290822], [3.26171, 0.922679, 19.175872], [3.280522, 3.7691, 19.195078], [0.027578, 0.001434, 0.009039], [10.537741, -0.589175, 21.270878], [10.532771, 2.342282, 21.245761], [2.933485, 2.908302, 0.015789], [2.93472, 5.836876, 0.007874], [1.513842, 1.43022, 2.093588], [10.17948, 1.482315, 2.10045], [10.215435, 4.327299, 2.109007], [4.399804, 4.38456, 2.005718], [7.33701, 1.518563, 2.095322], [2.911748, 2.961024, 4.085433], [2.998055, 5.824254, 4.094488], [5.804933, 2.945941, 4.085374], [8.756431, -0.043095, 4.090337], [8.774114, 2.923383, 4.378072], [2.678828, 1.99098, 14.721471], [10.840793, 3.249462, 14.719118], [4.333846, 4.326573, 14.732168], [6.680028, 2.665502, 14.714812], [9.057142, 0.871176, 15.082463], [4.672334, 2.34327, 12.647758], [4.142108, 6.402734, 12.746718], [9.346469, -1.112596, 12.74784], [8.749252, 2.876086, 12.716704], [11.043657, 1.184473, 12.739085], [9.63796, -3.210999, 10.669158], [9.05746, 0.875876, 10.637457], [2.613448, 2.052083, 10.667396], [10.814659, 3.209038, 10.643841], [4.385218, 4.389067, 10.664155], [8.763551, 2.926785, 8.654307], [2.406891, 4.081616, 8.566462], [4.690812, 2.374728, 8.59388], [4.092399, 6.388528, 8.581914], [9.31002, -1.152214, 8.580028], [10.755506, 3.272942, 6.567327], [4.397296, 4.382769, 6.223557], [6.77919, 2.580857, 6.565495], [9.115841, 0.937102, 6.569045], [2.619561, 2.011895, 6.595281], [4.699856, -0.654442, 17.207313], [10.519177, 5.247743, 16.847319], [7.602206, -0.5265, 17.20769], [1.827776, -0.56407, 17.203762], [7.53359, 5.235182, 17.208016], [6.112313, 0.889372, 19.183838], [9.048943, -2.080303, 19.20396], [6.143432, 6.715161, 19.283478], [9.080904, 3.83853, 19.193984], [9.107747, 6.685541, 19.183909], [5.851437, 2.91977, 0.010737], [7.624425, 5.254475, 21.27406], [4.699623, -0.575629, 21.261754], [8.768713, 5.837943, 0.016903], [5.842494, 0.009742, 0.013792], [7.369715, 4.363409, 2.102442], [4.368537, -1.4191, 2.098606], [4.368335, 1.434578, 2.101205], [7.319111, -1.449604, 2.006169], [4.430686, 7.322995, 2.08481], [8.79624, 5.893778, 4.089286], [5.895786, 0.034771, 4.088853], [11.663625, 5.814249, 4.086087], [5.887208, 5.808613, 4.089072], [2.940906, 0.009327, 4.461119], [8.51417, 4.906427, 14.718821], [5.012018, 0.338269, 14.718451], [7.248856, -1.502671, 14.722879], [9.585402, -3.165425, 14.711322], [6.134118, 6.702216, 15.081362], [10.500761, 5.248789, 12.637328], [7.057903, 0.579191, 12.735558], [6.437644, 4.713594, 12.743268], [2.916289, -0.043041, 12.73075], [5.216347, -1.734933, 12.740848], [6.719768, 2.63061, 10.648974], [6.146999, 6.705966, 10.65656], [8.452836, 4.968655, 10.644684], [4.98126, 0.302083, 10.666664], [7.303573, -1.444022, 10.66243], [2.934036, 0.011501, 8.676133], [5.304394, -1.747632, 8.583876], [10.52176, 5.309359, 8.576752], [7.008113, 0.538175, 8.564993], [6.376288, 4.679763, 8.563661], [4.937132, 0.333206, 6.594525], [7.312915, -1.450221, 6.221729], [3.850229, 8.439279, 6.600897], [6.172431, 6.75991, 6.598324], [8.42266, 4.916718, 6.567273]]}}, {"cell": "Σ5(100) twist boundary with one Zr", "site": "in place of one Au, 0.1 Å from site 5, 12 neighbours at 2.88–2.95 Å and the next at 4.11", "energy_from_the_grain_eV": -0.045, "k_mesh": [4, 4, 2], "energy_eV": -1307380.260836099, "stress_GPa": [[1.5429, -0.0146, -0.0529], [-0.0146, 1.468, -0.0161], [-0.0529, -0.0161, -0.163]], "total_site_moment_bohr_magnetons": 0.0, "start_made_by": "relaxation in the learned potential PET-OMat", "start_angstrom": {"symbols": ["Au", "Au", "Au", "Au", "Au", "Au", "Au", "Au", "Au", "Au", "Au", "Au", "Au", "Au", "Au", "Au", "Au", "Au", "Au", "Au", "Au", "Au", "Au", "Au", "Au", "Au", "Au", "Au", "Au", "Au", "Au", "Au", "Au", "Au", "Au", "Au", "Au", "Au", "Au", "Au", "Au", "Au", "Au", "Au", "Au", "Au", "Au", "Au", "Au", "Au", "Au", "Au", "Au", "Au", "Au", "Au", "Au", "Au", "Au", "Au", "Au", "Au", "Au", "Au", "Au", "Au", "Au", "Au", "Au", "Au", "Au", "Au", "Au", "Au", "Au", "Au", "Au", "Au", "Au", "Au", "Zr", "Au", "Au", "Au", "Au", "Au", "Au", "Au", "Au", "Au", "Au", "Au", "Au", "Au", "Au", "Au", "Au", "Au", "Au", "Au"], "cell": [[8.748961, -2.91632, 0.0], [2.91632, 8.748961, 0.0], [1.749792, -0.583264, 21.268301]], "positions": [[10.513404, 2.241344, 17.236813], [4.680281, 2.326093, 16.833122], [4.664489, 5.276534, 17.222026], [7.645081, 2.349542, 17.21787], [10.474668, -0.631624, 17.219569], [11.933882, 3.789057, 19.201634], [6.12699, 3.738111, 19.222342], [9.067735, 0.861815, 19.313043], [3.263295, 0.899248, 19.200817], [3.277814, 3.748778, 19.206688], [0.025839, -0.015188, 0.024662], [10.543415, -0.601616, 21.285177], [10.530679, 2.330101, 21.283338], [2.935487, 2.898789, 0.036682], [2.926054, 5.821566, 0.019017], [1.525413, 1.425097, 2.10662], [10.183334, 1.469746, 2.103628], [10.214535, 4.323272, 2.103229], [4.402239, 4.372944, 2.008284], [7.335864, 1.486795, 2.089304], [2.932096, 2.978238, 4.075233], [3.003705, 5.839542, 4.0831], [5.793432, 2.887258, 4.080441], [8.788224, -0.066674, 4.09254], [8.773096, 2.924447, 4.445703], [2.661286, 2.091653, 14.694581], [10.896597, 3.246012, 14.736808], [4.411975, 4.355056, 14.696228], [6.68258, 2.596173, 14.701086], [9.047907, 0.875383, 15.108167], [4.673249, 2.347251, 12.614382], [4.139822, 6.474922, 12.741788], [9.299017, -1.101856, 12.746555], [8.789383, 2.882741, 12.725522], [11.079884, 1.200488, 12.709721], [9.613895, -3.179863, 10.65832], [9.05349, 0.88485, 10.640266], [2.617578, 2.081358, 10.625281], [10.819229, 3.248422, 10.662929], [4.395421, 4.413734, 10.637861], [8.778645, 2.935931, 8.657426], [2.404506, 4.095093, 8.543276], [4.696724, 2.404204, 8.558965], [4.096169, 6.398436, 8.557482], [9.306388, -1.123834, 8.558512], [10.77478, 3.275866, 6.573544], [4.387157, 4.383982, 6.209133], [6.776091, 2.635712, 6.576322], [9.103144, 0.948207, 6.570747], [2.592534, 2.011809, 6.564733], [4.725966, -0.642911, 17.211621], [10.514795, 5.239446, 16.869791], [7.62571, -0.526767, 17.245876], [1.842649, -0.613274, 17.239685], [7.529592, 5.24964, 17.244796], [6.108872, 0.890669, 19.20535], [9.060456, -2.104178, 19.217419], [6.15124, 6.694958, 19.313327], [9.078798, 3.824794, 19.197193], [9.118185, 6.682798, 19.202189], [5.857775, 2.907197, 0.019775], [7.626665, 5.236311, 21.291318], [4.70402, -0.587865, 21.279941], [8.767761, 5.81464, 0.022979], [5.84746, -0.012384, 0.021577], [7.358163, 4.339842, 2.107649], [4.353336, -1.453857, 2.102111], [4.382686, 1.404147, 2.102847], [7.320836, -1.465598, 2.005158], [4.42044, 7.321506, 2.095013], [8.765585, 5.885444, 4.081458], [5.92543, -0.008761, 4.073267], [11.626442, 5.815605, 4.085123], [5.869145, 5.757138, 4.095084], [2.939859, -0.000923, 4.433124], [8.488227, 4.855355, 14.734692], [4.914712, 0.33161, 14.697729], [7.173991, -1.478026, 14.743293], [9.598492, -3.087072, 14.742609], [6.132609, 6.705134, 15.105042], [10.498097, 5.267676, 12.708256], [7.013108, 0.58346, 12.717699], [6.436681, 4.688804, 12.712841], [2.902872, 0.015884, 12.696642], [5.201611, -1.767753, 12.735813], [6.728584, 2.633519, 10.627835], [6.139415, 6.725705, 10.636629], [8.480388, 4.981953, 10.65657], [4.975961, 0.302454, 10.626183], [7.29587, -1.447441, 10.665807], [2.94557, 0.029016, 8.639326], [5.314209, -1.727305, 8.5552], [10.534455, 5.327617, 8.544702], [7.006821, 0.567185, 8.536457], [6.387569, 4.70651, 8.551671], [4.945195, 0.387976, 6.550718], [7.313459, -1.440752, 6.217388], [3.863923, 8.43348, 6.577532], [6.205036, 6.782012, 6.567492], [8.443085, 4.942218, 6.586043]]}, "relaxed_by_dft_angstrom": {"symbols": ["Au", "Au", "Au", "Au", "Au", "Au", "Au", "Au", "Au", "Au", "Au", "Au", "Au", "Au", "Au", "Au", "Au", "Au", "Au", "Au", "Au", "Au", "Au", "Au", "Au", "Au", "Au", "Au", "Au", "Au", "Au", "Au", "Au", "Au", "Au", "Au", "Au", "Au", "Au", "Au", "Au", "Au", "Au", "Au", "Au", "Au", "Au", "Au", "Au", "Au", "Au", "Au", "Au", "Au", "Au", "Au", "Au", "Au", "Au", "Au", "Au", "Au", "Au", "Au", "Au", "Au", "Au", "Au", "Au", "Au", "Au", "Au", "Au", "Au", "Au", "Au", "Au", "Au", "Au", "Au", "Zr", "Au", "Au", "Au", "Au", "Au", "Au", "Au", "Au", "Au", "Au", "Au", "Au", "Au", "Au", "Au", "Au", "Au", "Au", "Au"], "cell": [[8.748961, -2.91632, 0.0], [2.91632, 8.748961, 0.0], [1.749792, -0.583264, 21.268301]], "positions": [[10.516608, 2.248442, 17.235489], [4.682334, 2.325844, 16.833262], [4.671645, 5.280815, 17.221733], [7.646677, 2.340067, 17.219867], [10.470724, -0.621811, 17.217623], [11.936968, 3.790624, 19.201327], [6.131117, 3.733295, 19.222402], [9.065893, 0.860703, 19.311854], [3.254355, 0.908269, 19.203672], [3.280057, 3.756332, 19.20823], [0.023322, -0.014784, 0.024417], [10.539152, -0.596793, 21.288996], [10.529187, 2.330916, 21.279269], [2.935399, 2.89958, 0.030994], [2.932082, 5.821858, 0.023069], [1.521601, 1.426967, 2.106721], [10.185068, 1.4683, 2.099222], [10.212967, 4.320304, 2.09788], [4.403992, 4.368219, 2.007785], [7.339026, 1.490317, 2.096286], [2.931327, 2.975569, 4.07365], [3.00002, 5.835456, 4.0794], [5.793946, 2.888193, 4.082658], [8.793717, -0.06797, 4.097338], [8.773166, 2.917862, 4.448476], [2.669619, 2.07332, 14.698564], [10.892152, 3.237698, 14.732121], [4.397546, 4.350501, 14.700973], [6.679841, 2.616193, 14.707142], [9.046262, 0.875076, 15.10961], [4.675383, 2.348439, 12.614874], [4.14652, 6.460027, 12.739351], [9.312587, -1.088646, 12.750933], [8.77882, 2.874933, 12.725613], [11.081839, 1.1983, 12.706972], [9.614709, -3.179913, 10.663901], [9.056187, 0.888893, 10.63368], [2.616035, 2.07949, 10.626592], [10.818703, 3.253135, 10.663913], [4.39493, 4.414987, 10.63705], [8.777624, 2.947252, 8.658048], [2.405864, 4.09554, 8.540188], [4.696027, 2.403651, 8.557594], [4.091958, 6.398734, 8.554613], [9.305528, -1.126719, 8.555668], [10.76937, 3.280221, 6.56848], [4.384436, 4.385146, 6.204212], [6.776237, 2.630156, 6.577803], [9.102042, 0.945974, 6.579249], [2.595397, 2.007502, 6.564587], [4.716066, -0.64447, 17.213176], [10.512066, 5.242541, 16.8508], [7.617212, -0.531416, 17.247954], [1.838521, -0.604159, 17.239916], [7.532081, 5.241884, 17.240803], [6.101422, 0.884189, 19.209232], [9.055449, -2.101446, 19.217228], [6.15042, 6.694422, 19.312717], [9.07981, 3.824717, 19.198039], [9.110097, 6.681686, 19.207605], [5.857134, 2.901014, 0.021716], [7.625649, 5.233768, 21.291597], [4.693125, -0.586646, 21.284417], [8.769434, 5.815654, 0.020352], [5.843436, -0.011965, 0.023404], [7.357855, 4.340894, 2.103884], [4.353301, -1.453598, 2.098004], [4.37959, 1.401844, 2.104247], [7.320353, -1.463211, 2.004714], [4.420624, 7.322405, 2.102056], [8.76494, 5.885458, 4.074319], [5.929887, -0.006381, 4.073181], [11.621743, 5.813539, 4.083195], [5.869729, 5.756206, 4.09386], [2.945169, -0.003321, 4.432407], [8.488857, 4.859764, 14.729265], [4.93631, 0.335144, 14.703017], [7.185315, -1.474053, 14.738551], [9.608192, -3.099277, 14.735058], [6.131607, 6.708976, 15.106842], [10.506053, 5.267093, 12.719781], [7.013428, 0.585759, 12.714372], [6.4386, 4.690972, 12.713697], [2.907, 0.013152, 12.6972], [5.198262, -1.755387, 12.737797], [6.728759, 2.636682, 10.629673], [6.141354, 6.723082, 10.63303], [8.484869, 4.989863, 10.664086], [4.975226, 0.299856, 10.628926], [7.303685, -1.449601, 10.671241], [2.942723, 0.028249, 8.642228], [5.316071, -1.728789, 8.554033], [10.534469, 5.328932, 8.540093], [7.007017, 0.569794, 8.546267], [6.384354, 4.705808, 8.550664], [4.950089, 0.38287, 6.555344], [7.314248, -1.442146, 6.216303], [3.867243, 8.431383, 6.57142], [6.201599, 6.780267, 6.569985], [8.433898, 4.943318, 6.577306]]}}], "run_times": ["r²SCAN equation of state in the DFT code (1 atoms): 14 s on 16 vCPUs (Intel Xeon).", "vibrations with the learned potential PET-OMat (108 atoms): 68 s on 16 vCPUs (Intel Xeon).", "search for sites, and vibrations, with the learned potential PET-OMat, 4 runs (96 to 108 atoms): 126 to 254 s each on 16 vCPUs (AMD EPYC).", "r²SCAN relaxation, 7 runs (96 to 108 atoms): 155 to 307 s each on 16 vCPUs (AMD EPYC, Intel Xeon).", "search for the boundary's structure with the learned potential PET-OMat, 3 runs (96 to 100 atoms): 54 to 71 s each on 16 vCPUs (AMD EPYC, Intel Xeon).", "r²SCAN relaxation, 7 runs (96 to 100 atoms): 173 to 664 s each on 60 vCPUs (AMD EPYC)."]}